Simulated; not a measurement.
{"series": "Quadrupole couplings: added H atoms in amorphous In–Ga–Zn oxide (In:Ga:Zn = 10:1:1)", "what_changes": "the site", "about": "These values are gathered from the members' own records, and the series may have further members that aren't given here. A pair of members is compared in the methods that have both. The methods disagree on it if two put it in opposite orders, each by more than any stated margin, and it's otherwise too close to tell if one is within that margin. Signs are counted likewise. A percentage is null where the mean size is within the margin. Agreement between methods doesn't show that they're right.", "quantities": [{"quantity": "the size of ²H's C_Q at an H on metal at charge −1, in MHz", "methods_and_checks": ["Plane-wave PAW DFT in VASP 6.6.1, with the potentials In_d, Ga_d_GW, Zn, O and H, at 450 eV, in a periodic amorphous cell of about 72 metal atoms, made self-consistent at the one k-point (¼, ¼, ¼). Each run begins with a rough one in PBEsol, which in a charged cell gives a BRMIX warning, as it starts from neutral atoms. Every run is a single point at a structure that r²SCAN relaxed in our DFT code, in a cell that a learned potential had quenched. A defect's structure is a minimum from a search about one site. It needn't be the lowest there, nor its charge the stable one. The cell has one defect for about 100 O, and a uniform background cancels any charge. Its O are matched to the perfect film's by the least movement, which also names any vacant site, and a distance from the defect is from the nearest of that site and its H. r²SCAN and LAK are meta-GGAs, and HSE06 is a screened hybrid. A quadrupole coupling, as NMR sees it, is C_Q = eQV_zz/h, where V_zz is the largest principal value in size of the electric field gradient at the nucleus, with the atoms at rest and no spin. η is that tensor's asymmetry, from 0 to 1, and near 1 the sign of C_Q means little. Q is 2.85783 for ²H, −25.58 for ¹⁷O, 772 for ¹¹⁵In, 107 for ⁷¹Ga and 122 for ⁶⁷Zn, in mb (Pyykkö, Mol. Phys. 116, 1328, 2018), the last good to 8%. The cores are frozen, so their polarisation is left out. The atoms described are any H, any hydroxyl's O, the nearest metal to any H on metal and, where electrons are trapped, the nearby metal or pair of metals whose spheres gain most s electrons in r²SCAN. Beside an H, those must also match the metals that hold the electrons in our DFT code. If that leaves no O or no metal, the most changed one is added, which is that within 4 Å whose 1s level the defect moves most, up or down. In, Ga and Zn count as bonded to O within 2.65, 2.35 and 2.5 Å, and to H within 2.45, 2.2 and 2.25, and H to O within 1.3. Against PySCF's r²SCAN with all electrons in 11 small molecules, the gradients at In, Ga and Zn were on average 10 to 12% too small with the usual potentials, and 2 to 4% with semicore ones, which free the next s and p shells. With either they were about 4% too small at O, and 3% too large at H. In four cells of amorphous InGaZnO₄, semicore potentials raised In's by 10%, Ga's by 9% and Zn's by 4%. No value here is corrected for that. In five defects' cells with the usual potentials, a cutoff of 600 eV or four k-points moved an element's in r²SCAN by under 1% on average. No larger cell was tried, and no second code has repeated a film. Against seven measured couplings of Zn, Ga and O in crystalline oxides and hydroxides, r²SCAN's median miss was 20%, which misses our bar of 15%, LAK's 20% and HSE06's 18%. r²SCAN's were 20 to 26% too small at three Ga, 43% at the one Zn, and up to 17% too large at three O. With semicore potentials, which we tried afterwards, its median miss was 18%. We found none at In or H, or in a film."], "members": [{"note": "Its form is of a sort that usually isn't the lowest at this charge.", "r²SCAN": 0.07, "LAK": 0.073, "HSE06": 0.071}, {"note": "Its form is of a sort that usually isn't the lowest at this charge.", "r²SCAN": 0.061, "LAK": 0.063, "HSE06": 0.063}, {"note": "Its form is of a sort that usually isn't the lowest at this charge.", "r²SCAN": 0.039, "LAK": 0.04, "HSE06": 0.04}, {"note": "Its form leaves a lasting rearrangement of the film. Its form is of a sort that usually isn't the lowest at this charge.", "r²SCAN": 0.095, "LAK": 0.099, "HSE06": 0.098}, {"note": "Its form is of a sort that usually isn't the lowest at this charge.", "r²SCAN": 0.031, "LAK": 0.033, "HSE06": 0.032}, {"note": "Its form is of a sort that usually isn't the lowest at this charge.", "r²SCAN": 0.04, "LAK": 0.042, "HSE06": 0.042}, {"note": "Its form leaves a lasting rearrangement of the film. Its form is of a sort that usually isn't the lowest at this charge.", "r²SCAN": 0.046, "LAK": 0.048, "HSE06": 0.047}, {"note": "Its form is of a sort that usually isn't the lowest at this charge.", "r²SCAN": 0.049, "LAK": 0.051, "HSE06": 0.049}, {"note": "Its form leaves a lasting rearrangement of the film. Its form is of a sort that usually isn't the lowest at this charge.", "r²SCAN": 0.075, "LAK": 0.078, "HSE06": 0.077}, {"note": "Its form is of a sort that usually isn't the lowest at this charge.", "r²SCAN": 0.033, "LAK": 0.035, "HSE06": 0.034}, {"note": "Its form is of a sort that usually isn't the lowest at this charge.", "r²SCAN": 0.051, "LAK": 0.053, "HSE06": 0.052}, {"note": "Its form is of a sort that usually isn't the lowest at this charge.", "r²SCAN": 0.036, "LAK": 0.037, "HSE06": 0.036}, {"note": "Its form leaves a lasting rearrangement of the film. Its form is of a sort that usually isn't the lowest at this charge.", "r²SCAN": 0.063, "LAK": 0.066, "HSE06": 0.063}, {"note": "Its form is of a sort that usually isn't the lowest at this charge.", "r²SCAN": 0.029, "LAK": 0.03, "HSE06": 0.03}, {"note": "Its form is of a sort that usually isn't the lowest at this charge.", "r²SCAN": 0.056, "LAK": 0.058, "HSE06": 0.056}, {"note": "Its form is of a sort that usually isn't the lowest at this charge.", "r²SCAN": 0.034, "LAK": 0.035, "HSE06": 0.035}, {"note": "Its form is of a sort that usually isn't the lowest at this charge.", "r²SCAN": 0.03, "LAK": 0.031, "HSE06": 0.031}, {"note": "Its form is of a sort that usually isn't the lowest at this charge.", "r²SCAN": 0.054, "LAK": 0.057, "HSE06": 0.055}, {"note": "Its form is of a sort that usually isn't the lowest at this charge.", "r²SCAN": 0.02, "LAK": 0.021, "HSE06": 0.022}, {"note": "Its form is of a sort that usually isn't the lowest at this charge.", "r²SCAN": 0.043, "LAK": 0.045, "HSE06": 0.044}, {"note": "Its form is of a sort that usually isn't the lowest at this charge. Its form relaxes to another structure in HSE06.", "r²SCAN": 0.038, "LAK": 0.039, "HSE06": 0.04}, {"note": "Its form is of a sort that usually isn't the lowest at this charge. Its form relaxes to another structure in HSE06.", "r²SCAN": 0.048, "LAK": 0.05, "HSE06": 0.049}, {"note": "Its form is of a sort that usually isn't the lowest at this charge.", "r²SCAN": 0.085, "LAK": 0.089, "HSE06": 0.087}, {"note": "Its form is of a sort that usually isn't the lowest at this charge. Its form relaxes to another structure in HSE06.", "r²SCAN": 0.054, "LAK": 0.056, "HSE06": 0.054}, {"note": "Its form leaves a lasting rearrangement of the film. Its form is of a sort that usually isn't the lowest at this charge.", "r²SCAN": 0.052, "LAK": 0.054, "HSE06": 0.053}, {"note": "Its form is of a sort that usually isn't the lowest at this charge. Its form relaxes to another structure in HSE06.", "r²SCAN": 0.059, "LAK": 0.061, "HSE06": 0.06}, {"note": "Its form leaves a lasting rearrangement of the film. Its form lies over another that a wider search found at its site. Its form is of a sort that usually isn't the lowest at this charge.", "r²SCAN": 0.048, "LAK": 0.05, "HSE06": 0.049}, {"note": "Its form leaves a lasting rearrangement of the film. Its form is of a sort that usually isn't the lowest at this charge.", "r²SCAN": 0.063, "LAK": 0.066, "HSE06": 0.064}], "agreement": {"margin": 0.002, "all methods": {"on_each_member's_sign": {"agree": 28, "disagree": 0}, "on_each_pair's_order": {"agree": 347, "disagree": 0, "too_close_to_tell": 31}}, "LAK against r²SCAN": {"on_each_member's_sign": {"agree": 28, "disagree": 0}, "on_each_pair's_order": {"agree": 350, "disagree": 0, "too_close_to_tell": 28}, "mean_difference": 0.00207, "mean_absolute_difference_as_percent_of_the_mean_size": 4.1, "mean_absolute_difference_in_changes_between_members_as_percent_of_their_mean_size": 4.7}, "HSE06 against r²SCAN": {"on_each_member's_sign": {"agree": 28, "disagree": 0}, "on_each_pair's_order": {"agree": 348, "disagree": 0, "too_close_to_tell": 30}, "mean_difference": 0.00111, "mean_absolute_difference_as_percent_of_the_mean_size": 2.2, "mean_absolute_difference_in_changes_between_members_as_percent_of_their_mean_size": 3.9}}}, {"quantity": "the size of ²H's C_Q at a hydroxyl's H at charge −1 (with two electrons trapped on metals), in MHz", "methods_and_checks": ["Plane-wave PAW DFT in VASP 6.6.1, with the potentials In_d, Ga_d_GW, Zn, O and H, at 450 eV, in a periodic amorphous cell of about 72 metal atoms, made self-consistent at the one k-point (¼, ¼, ¼). Each run begins with a rough one in PBEsol, which in a charged cell gives a BRMIX warning, as it starts from neutral atoms. Every run is a single point at a structure that r²SCAN relaxed in our DFT code, in a cell that a learned potential had quenched. A defect's structure is a minimum from a search about one site. It needn't be the lowest there, nor its charge the stable one. The cell has one defect for about 100 O, and a uniform background cancels any charge. Its O are matched to the perfect film's by the least movement, which also names any vacant site, and a distance from the defect is from the nearest of that site and its H. r²SCAN and LAK are meta-GGAs, and HSE06 is a screened hybrid. A quadrupole coupling, as NMR sees it, is C_Q = eQV_zz/h, where V_zz is the largest principal value in size of the electric field gradient at the nucleus, with the atoms at rest and no spin. η is that tensor's asymmetry, from 0 to 1, and near 1 the sign of C_Q means little. Q is 2.85783 for ²H, −25.58 for ¹⁷O, 772 for ¹¹⁵In, 107 for ⁷¹Ga and 122 for ⁶⁷Zn, in mb (Pyykkö, Mol. Phys. 116, 1328, 2018), the last good to 8%. The cores are frozen, so their polarisation is left out. The atoms described are any H, any hydroxyl's O, the nearest metal to any H on metal and, where electrons are trapped, the nearby metal or pair of metals whose spheres gain most s electrons in r²SCAN. Beside an H, those must also match the metals that hold the electrons in our DFT code. If that leaves no O or no metal, the most changed one is added, which is that within 4 Å whose 1s level the defect moves most, up or down. In, Ga and Zn count as bonded to O within 2.65, 2.35 and 2.5 Å, and to H within 2.45, 2.2 and 2.25, and H to O within 1.3. Against PySCF's r²SCAN with all electrons in 11 small molecules, the gradients at In, Ga and Zn were on average 10 to 12% too small with the usual potentials, and 2 to 4% with semicore ones, which free the next s and p shells. With either they were about 4% too small at O, and 3% too large at H. In four cells of amorphous InGaZnO₄, semicore potentials raised In's by 10%, Ga's by 9% and Zn's by 4%. No value here is corrected for that. In five defects' cells with the usual potentials, a cutoff of 600 eV or four k-points moved an element's in r²SCAN by under 1% on average. No larger cell was tried, and no second code has repeated a film. Against seven measured couplings of Zn, Ga and O in crystalline oxides and hydroxides, r²SCAN's median miss was 20%, which misses our bar of 15%, LAK's 20% and HSE06's 18%. r²SCAN's were 20 to 26% too small at three Ga, 43% at the one Zn, and up to 17% too large at three O. With semicore potentials, which we tried afterwards, its median miss was 18%. We found none at In or H, or in a film."], "members": [{"note": "Its form is shallow in r²SCAN, and may ionise in a larger cell. Its form is of a sort that in HSE06 is almost never as stable as charge +1, except in Ga-rich films with no In.", "r²SCAN": 0.216, "LAK": 0.214, "HSE06": 0.216}, {"note": "Its form is shallow in r²SCAN, and may ionise in a larger cell. Its form leaves a lasting rearrangement of the film. Its form is of a sort that in HSE06 is almost never as stable as charge +1, except in Ga-rich films with no In.", "r²SCAN": 0.286, "LAK": 0.286, "HSE06": 0.287}, {"note": "Its form is shallow in r²SCAN, and may ionise in a larger cell. Its form is of a sort that in HSE06 is almost never as stable as charge +1, except in Ga-rich films with no In.", "r²SCAN": 0.244, "LAK": 0.243, "HSE06": 0.246}, {"note": "Its form is shallow in r²SCAN, and may ionise in a larger cell. Its form leaves a lasting rearrangement of the film. Its form is of a sort that in HSE06 is almost never as stable as charge +1, except in Ga-rich films with no In.", "r²SCAN": 0.276, "LAK": 0.276}, {"note": "Its form is shallow in r²SCAN, and may ionise in a larger cell. Its form leaves a lasting rearrangement of the film. Its form is of a sort that in HSE06 is almost never as stable as charge +1, except in Ga-rich films with no In. Its form relaxes to another structure in HSE06.", "r²SCAN": 0.238, "LAK": 0.234, "HSE06": 0.238}, {"note": "Its form is shallow in r²SCAN, and may ionise in a larger cell. Its form leaves a lasting rearrangement of the film. Its form is of a sort that in HSE06 is almost never as stable as charge +1, except in Ga-rich films with no In.", "r²SCAN": 0.172, "LAK": 0.169, "HSE06": 0.173}, {"note": "Its form is shallow in r²SCAN, and may ionise in a larger cell. Its form is of a sort that in HSE06 is almost never as stable as charge +1, except in Ga-rich films with no In.", "r²SCAN": 0.29, "LAK": 0.291, "HSE06": 0.292}, {"note": "Its form leaves a lasting rearrangement of the film. Its form lies over another that a wider search found at its site. Its form is of a sort that in HSE06 is almost never as stable as charge +1, except in Ga-rich films with no In.", "r²SCAN": 0.272, "LAK": 0.272, "HSE06": 0.275}, {"note": "Its form leaves a lasting rearrangement of the film. Its form is of a sort that in HSE06 is almost never as stable as charge +1, except in Ga-rich films with no In.", "r²SCAN": 0.229, "LAK": 0.228, "HSE06": 0.23}, {"note": "Its form is shallow in r²SCAN, and may ionise in a larger cell. Its form leaves a lasting rearrangement of the film. Its form is of a sort that in HSE06 is almost never as stable as charge +1, except in Ga-rich films with no In.", "r²SCAN": 0.288, "LAK": 0.288, "HSE06": 0.289}, {"note": "Its form is shallow in r²SCAN, and may ionise in a larger cell. Its form leaves a lasting rearrangement of the film. Its form is of a sort that in HSE06 is almost never as stable as charge +1, except in Ga-rich films with no In."}, {"note": "Its form is shallow in r²SCAN, and may ionise in a larger cell. Its form is of a sort that in HSE06 is almost never as stable as charge +1, except in Ga-rich films with no In.", "r²SCAN": 0.207, "LAK": 0.204, "HSE06": 0.208}, {"note": "Its form is shallow in r²SCAN, and may ionise in a larger cell. Its form is of a sort that in HSE06 is almost never as stable as charge +1, except in Ga-rich films with no In.", "r²SCAN": 0.21, "LAK": 0.208, "HSE06": 0.21}, {"note": "Its form is shallow in r²SCAN, and may ionise in a larger cell. Its form is of a sort that in HSE06 is almost never as stable as charge +1, except in Ga-rich films with no In.", "LAK": 0.256}, {"note": "Its form is shallow in r²SCAN, and may ionise in a larger cell. Its form is of a sort that in HSE06 is almost never as stable as charge +1, except in Ga-rich films with no In.", "r²SCAN": 0.285, "LAK": 0.286, "HSE06": 0.287}, {"note": "Its form leaves a lasting rearrangement of the film. Its form lies over another that a wider search found at its site. Its form is of a sort that in HSE06 is almost never as stable as charge +1, except in Ga-rich films with no In.", "r²SCAN": 0.242, "LAK": 0.241, "HSE06": 0.243}, {"note": "Its form is shallow in r²SCAN, and may ionise in a larger cell. Its form leaves a lasting rearrangement of the film. Its form is of a sort that in HSE06 is almost never as stable as charge +1, except in Ga-rich films with no In.", "r²SCAN": 0.238, "LAK": 0.236, "HSE06": 0.239}, {"note": "Its form is shallow in r²SCAN, and may ionise in a larger cell. Its form leaves a lasting rearrangement of the film. Its form lies over another that a wider search found at its site. Its form is of a sort that in HSE06 is almost never as stable as charge +1, except in Ga-rich films with no In.", "r²SCAN": 0.224, "LAK": 0.223, "HSE06": 0.226}, {"note": "Its form is shallow in r²SCAN, and may ionise in a larger cell. Its form is of a sort that in HSE06 is almost never as stable as charge +1, except in Ga-rich films with no In.", "r²SCAN": 0.155, "LAK": 0.151, "HSE06": 0.155}, {"note": "Its form leaves a lasting rearrangement of the film. Its form is of a sort that in HSE06 is almost never as stable as charge +1, except in Ga-rich films with no In.", "r²SCAN": 0.221, "LAK": 0.22, "HSE06": 0.223}, {"note": "Its form is shallow in r²SCAN, and may ionise in a larger cell. Its form is of a sort that in HSE06 is almost never as stable as charge +1, except in Ga-rich films with no In.", "r²SCAN": 0.253, "LAK": 0.253, "HSE06": 0.255}, {"note": "Its form leaves a lasting rearrangement of the film. Its form is of a sort that in HSE06 is almost never as stable as charge +1, except in Ga-rich films with no In.", "r²SCAN": 0.213, "LAK": 0.212, "HSE06": 0.214}, {"note": "Its form is shallow in r²SCAN, and may ionise in a larger cell. Its form is of a sort that in HSE06 is almost never as stable as charge +1, except in Ga-rich films with no In.", "r²SCAN": 0.291, "LAK": 0.292, "HSE06": 0.293}, {"note": "Its form leaves a lasting rearrangement of the film. Its form is of a sort that in HSE06 is almost never as stable as charge +1, except in Ga-rich films with no In.", "r²SCAN": 0.223, "LAK": 0.222, "HSE06": 0.224}, {"note": "Its form is shallow in r²SCAN, and may ionise in a larger cell. Its form is of a sort that in HSE06 is almost never as stable as charge +1, except in Ga-rich films with no In.", "r²SCAN": 0.28, "LAK": 0.28, "HSE06": 0.282}, {"note": "Its form is shallow in r²SCAN, and may ionise in a larger cell. Its form leaves a lasting rearrangement of the film. Its form is of a sort that in HSE06 is almost never as stable as charge +1, except in Ga-rich films with no In.", "r²SCAN": 0.227, "LAK": 0.225, "HSE06": 0.229}, {"note": "Its form is shallow in r²SCAN, and may ionise in a larger cell. Its form leaves a lasting rearrangement of the film. Its form is of a sort that in HSE06 is almost never as stable as charge +1, except in Ga-rich films with no In.", "r²SCAN": 0.284, "LAK": 0.283, "HSE06": 0.285}, {"note": "Its form is shallow in r²SCAN, and may ionise in a larger cell. Its form leaves a lasting rearrangement of the film. Its form is of a sort that in HSE06 is almost never as stable as charge +1, except in Ga-rich films with no In.", "r²SCAN": 0.265, "LAK": 0.265, "HSE06": 0.266}, {"note": "Its form is shallow in r²SCAN, and may ionise in a larger cell. Its form leaves a lasting rearrangement of the film. Its form lies over another that a wider search found at its site. Its form is of a sort that in HSE06 is almost never as stable as charge +1, except in Ga-rich films with no In. Its form relaxes to another structure in HSE06.", "r²SCAN": 0.261, "HSE06": 0.263}, {"note": "Its form lies over another that a wider search found at its site. Its form is of a sort that in HSE06 is almost never as stable as charge +1, except in Ga-rich films with no In.", "r²SCAN": 0.211, "LAK": 0.209, "HSE06": 0.212}]}, {"quantity": "the size of ²H's C_Q at a hydroxyl's H at charge +1, in MHz", "methods_and_checks": ["Plane-wave PAW DFT in VASP 6.6.1, with the potentials In_d, Ga_d_GW, Zn, O and H, at 450 eV, in a periodic amorphous cell of about 72 metal atoms, made self-consistent at the one k-point (¼, ¼, ¼). Each run begins with a rough one in PBEsol, which in a charged cell gives a BRMIX warning, as it starts from neutral atoms. Every run is a single point at a structure that r²SCAN relaxed in our DFT code, in a cell that a learned potential had quenched. A defect's structure is a minimum from a search about one site. It needn't be the lowest there, nor its charge the stable one. The cell has one defect for about 100 O, and a uniform background cancels any charge. Its O are matched to the perfect film's by the least movement, which also names any vacant site, and a distance from the defect is from the nearest of that site and its H. r²SCAN and LAK are meta-GGAs, and HSE06 is a screened hybrid. A quadrupole coupling, as NMR sees it, is C_Q = eQV_zz/h, where V_zz is the largest principal value in size of the electric field gradient at the nucleus, with the atoms at rest and no spin. η is that tensor's asymmetry, from 0 to 1, and near 1 the sign of C_Q means little. Q is 2.85783 for ²H, −25.58 for ¹⁷O, 772 for ¹¹⁵In, 107 for ⁷¹Ga and 122 for ⁶⁷Zn, in mb (Pyykkö, Mol. Phys. 116, 1328, 2018), the last good to 8%. The cores are frozen, so their polarisation is left out. The atoms described are any H, any hydroxyl's O, the nearest metal to any H on metal and, where electrons are trapped, the nearby metal or pair of metals whose spheres gain most s electrons in r²SCAN. Beside an H, those must also match the metals that hold the electrons in our DFT code. If that leaves no O or no metal, the most changed one is added, which is that within 4 Å whose 1s level the defect moves most, up or down. In, Ga and Zn count as bonded to O within 2.65, 2.35 and 2.5 Å, and to H within 2.45, 2.2 and 2.25, and H to O within 1.3. Against PySCF's r²SCAN with all electrons in 11 small molecules, the gradients at In, Ga and Zn were on average 10 to 12% too small with the usual potentials, and 2 to 4% with semicore ones, which free the next s and p shells. With either they were about 4% too small at O, and 3% too large at H. In four cells of amorphous InGaZnO₄, semicore potentials raised In's by 10%, Ga's by 9% and Zn's by 4%. No value here is corrected for that. In five defects' cells with the usual potentials, a cutoff of 600 eV or four k-points moved an element's in r²SCAN by under 1% on average. No larger cell was tried, and no second code has repeated a film. Against seven measured couplings of Zn, Ga and O in crystalline oxides and hydroxides, r²SCAN's median miss was 20%, which misses our bar of 15%, LAK's 20% and HSE06's 18%. r²SCAN's were 20 to 26% too small at three Ga, 43% at the one Zn, and up to 17% too large at three O. With semicore potentials, which we tried afterwards, its median miss was 18%. We found none at In or H, or in a film."], "members": [{"r²SCAN": 0.248, "LAK": 0.248, "HSE06": 0.249}, {"note": "Its form leaves a lasting rearrangement of the film.", "r²SCAN": 0.28, "LAK": 0.28, "HSE06": 0.281}, {"r²SCAN": 0.274, "LAK": 0.275, "HSE06": 0.276}, {"note": "Its form leaves a lasting rearrangement of the film.", "r²SCAN": 0.241, "LAK": 0.24, "HSE06": 0.243}, {"note": "Its form leaves a lasting rearrangement of the film."}, {"r²SCAN": 0.184, "LAK": 0.18, "HSE06": 0.184}, {"r²SCAN": 0.279, "LAK": 0.279, "HSE06": 0.28}, {"note": "Its form leaves a lasting rearrangement of the film. Its form relaxes to another structure in HSE06.", "r²SCAN": 0.121, "LAK": 0.115, "HSE06": 0.12}, {"r²SCAN": 0.228, "LAK": 0.226, "HSE06": 0.229}, {"r²SCAN": 0.282, "LAK": 0.281, "HSE06": 0.284}, {"r²SCAN": 0.172, "LAK": 0.168, "HSE06": 0.172}, {"r²SCAN": 0.239, "LAK": 0.238, "HSE06": 0.241}, {"r²SCAN": 0.187, "LAK": 0.185, "HSE06": 0.188}, {"r²SCAN": 0.275, "LAK": 0.275, "HSE06": 0.276}, {"note": "Its form leaves a lasting rearrangement of the film. Its form lies over another that a wider search found at its site.", "r²SCAN": 0.233, "LAK": 0.232, "HSE06": 0.234}, {"note": "Its form lies over another that a wider search found at its site.", "r²SCAN": 0.113, "LAK": 0.107, "HSE06": 0.112}, {"r²SCAN": 0.192, "LAK": 0.188, "HSE06": 0.192}, {"note": "Its form leaves a lasting rearrangement of the film.", "r²SCAN": 0.259, "LAK": 0.259, "HSE06": 0.261}, {"r²SCAN": 0.293, "LAK": 0.294, "HSE06": 0.294}, {"note": "Its form leaves a lasting rearrangement of the film. Its form lies over another that a wider search found at its site.", "r²SCAN": 0.242, "LAK": 0.241, "HSE06": 0.243}, {"r²SCAN": 0.298, "LAK": 0.299, "HSE06": 0.299}, {"note": "Its form leaves a lasting rearrangement of the film.", "r²SCAN": 0.202, "LAK": 0.2, "HSE06": 0.202}, {"note": "Its form lies over another that a wider search found at its site.", "r²SCAN": 0.225, "LAK": 0.223, "HSE06": 0.227}, {"note": "Its form leaves a lasting rearrangement of the film.", "r²SCAN": 0.284, "LAK": 0.284, "HSE06": 0.286}, {"note": "Its form leaves a lasting rearrangement of the film. Its form relaxes to another structure in HSE06.", "r²SCAN": 0.219, "LAK": 0.218, "HSE06": 0.219}, {"r²SCAN": 0.224, "LAK": 0.223, "HSE06": 0.225}, {"note": "Its form leaves a lasting rearrangement of the film.", "r²SCAN": 0.3, "LAK": 0.301, "HSE06": 0.301}, {"note": "Its form relaxes to another structure in HSE06.", "r²SCAN": 0.285, "LAK": 0.286, "HSE06": 0.286}]}, {"quantity": "the size of ¹¹⁵In's C_Q at the nearest metal to an H on metal at charge −1, in MHz", "methods_and_checks": ["Plane-wave PAW DFT in VASP 6.6.1, with the potentials In_d, Ga_d_GW, Zn, O and H, at 450 eV, in a periodic amorphous cell of about 72 metal atoms, made self-consistent at the one k-point (¼, ¼, ¼). Each run begins with a rough one in PBEsol, which in a charged cell gives a BRMIX warning, as it starts from neutral atoms. Every run is a single point at a structure that r²SCAN relaxed in our DFT code, in a cell that a learned potential had quenched. A defect's structure is a minimum from a search about one site. It needn't be the lowest there, nor its charge the stable one. The cell has one defect for about 100 O, and a uniform background cancels any charge. Its O are matched to the perfect film's by the least movement, which also names any vacant site, and a distance from the defect is from the nearest of that site and its H. r²SCAN and LAK are meta-GGAs, and HSE06 is a screened hybrid. A quadrupole coupling, as NMR sees it, is C_Q = eQV_zz/h, where V_zz is the largest principal value in size of the electric field gradient at the nucleus, with the atoms at rest and no spin. η is that tensor's asymmetry, from 0 to 1, and near 1 the sign of C_Q means little. Q is 2.85783 for ²H, −25.58 for ¹⁷O, 772 for ¹¹⁵In, 107 for ⁷¹Ga and 122 for ⁶⁷Zn, in mb (Pyykkö, Mol. Phys. 116, 1328, 2018), the last good to 8%. The cores are frozen, so their polarisation is left out. The atoms described are any H, any hydroxyl's O, the nearest metal to any H on metal and, where electrons are trapped, the nearby metal or pair of metals whose spheres gain most s electrons in r²SCAN. Beside an H, those must also match the metals that hold the electrons in our DFT code. If that leaves no O or no metal, the most changed one is added, which is that within 4 Å whose 1s level the defect moves most, up or down. In, Ga and Zn count as bonded to O within 2.65, 2.35 and 2.5 Å, and to H within 2.45, 2.2 and 2.25, and H to O within 1.3. Against PySCF's r²SCAN with all electrons in 11 small molecules, the gradients at In, Ga and Zn were on average 10 to 12% too small with the usual potentials, and 2 to 4% with semicore ones, which free the next s and p shells. With either they were about 4% too small at O, and 3% too large at H. In four cells of amorphous InGaZnO₄, semicore potentials raised In's by 10%, Ga's by 9% and Zn's by 4%. No value here is corrected for that. In five defects' cells with the usual potentials, a cutoff of 600 eV or four k-points moved an element's in r²SCAN by under 1% on average. No larger cell was tried, and no second code has repeated a film. Against seven measured couplings of Zn, Ga and O in crystalline oxides and hydroxides, r²SCAN's median miss was 20%, which misses our bar of 15%, LAK's 20% and HSE06's 18%. r²SCAN's were 20 to 26% too small at three Ga, 43% at the one Zn, and up to 17% too large at three O. With semicore potentials, which we tried afterwards, its median miss was 18%. We found none at In or H, or in a film."], "members": [{"member": "cell 1, site 130, In 16 (5 O and 1 H)", "note": "Its form is of a sort that usually isn't the lowest at this charge.", "r²SCAN": 220.0, "LAK": 219.0, "HSE06": 229.0}, {"member": "cell 1, site 137, In 28 (5 O and 1 H)", "note": "Its form is of a sort that usually isn't the lowest at this charge.", "r²SCAN": 269.0, "LAK": 267.0, "HSE06": 279.0}, {"member": "cell 1, site 141, In 39 (5 O and 1 H)", "note": "Its form is of a sort that usually isn't the lowest at this charge.", "r²SCAN": 279.0, "LAK": 280.0, "HSE06": 293.0}, {"member": "cell 2, site 141, In 15 (5 O and 1 H)", "note": "Its form leaves a lasting rearrangement of the film. Its form is of a sort that usually isn't the lowest at this charge.", "r²SCAN": 233.0, "LAK": 232.0, "HSE06": 242.0}, {"member": "cell 2, site 75, In 48 (5 O and 1 H)", "note": "Its form is of a sort that usually isn't the lowest at this charge.", "r²SCAN": 179.0, "LAK": 178.0, "HSE06": 188.0}, {"member": "cell 2, site 94, In 16 (5 O and 1 H)", "note": "Its form leaves a lasting rearrangement of the film. Its form is of a sort that usually isn't the lowest at this charge.", "r²SCAN": 195.0, "LAK": 195.0, "HSE06": 202.0}, {"member": "cell 3, site 114, In 6 (4 O and 1 H)", "note": "Its form is of a sort that usually isn't the lowest at this charge.", "r²SCAN": 276.0, "LAK": 274.0, "HSE06": 292.0}, {"note": "Its form leaves a lasting rearrangement of the film. Its form is of a sort that usually isn't the lowest at this charge.", "r²SCAN": 208.0, "LAK": 207.0, "HSE06": 219.0}, {"member": "cell 3, site 85, In 21 (5 O and 1 H)", "note": "Its form is of a sort that usually isn't the lowest at this charge.", "r²SCAN": 364.0, "LAK": 360.0, "HSE06": 381.0}, {"member": "cell 3, site 87, In 15 (5 O and 1 H)", "note": "Its form is of a sort that usually isn't the lowest at this charge.", "r²SCAN": 243.0, "LAK": 242.0, "HSE06": 253.0}, {"member": "cell 4, site 117, In 51 (5 O and 1 H)", "note": "Its form is of a sort that usually isn't the lowest at this charge.", "r²SCAN": 233.0, "LAK": 230.0}, {"member": "cell 4, site 123, In 18 (4 O and 1 H)", "note": "Its form leaves a lasting rearrangement of the film. Its form is of a sort that usually isn't the lowest at this charge.", "r²SCAN": 292.0, "LAK": 290.0, "HSE06": 304.0}, {"member": "cell 4, site 130, In 20 (5 O and 1 H)", "note": "Its form is of a sort that usually isn't the lowest at this charge.", "r²SCAN": 193.0, "LAK": 193.0, "HSE06": 202.0}, {"member": "cell 4, site 170, In 5 (4 O and 1 H)", "note": "Its form is of a sort that usually isn't the lowest at this charge.", "r²SCAN": 384.0, "LAK": 379.0, "HSE06": 403.0}, {"member": "cell 5, site 167, In 32 (4 O and 1 H)", "note": "Its form is of a sort that usually isn't the lowest at this charge.", "r²SCAN": 204.0, "LAK": 202.0, "HSE06": 216.0}, {"member": "cell 5, site 176, In 56 (5 O and 1 H)", "note": "Its form is of a sort that usually isn't the lowest at this charge.", "r²SCAN": 222.0, "LAK": 220.0, "HSE06": 233.0}, {"member": "cell 5, site 78, In 54 (4 O and 1 H)", "note": "Its form is of a sort that usually isn't the lowest at this charge.", "r²SCAN": 345.0, "LAK": 342.0, "HSE06": 363.0}, {"member": "cell 6, site 122, In 57 (5 O and 1 H)", "note": "Its form is of a sort that usually isn't the lowest at this charge.", "r²SCAN": 146.0, "LAK": 146.0, "HSE06": 151.0}, {"member": "cell 6, site 133, In 36 (5 O and 1 H)", "note": "Its form is of a sort that usually isn't the lowest at this charge. Its form relaxes to another structure in HSE06.", "r²SCAN": 272.0, "LAK": 273.0, "HSE06": 287.0}, {"member": "cell 6, site 79, In 1 (4 O and 1 H)", "note": "Its form is of a sort that usually isn't the lowest at this charge.", "r²SCAN": 279.0, "LAK": 277.0, "HSE06": 292.0}, {"member": "cell 7, site 116, In 51 (5 O and 1 H)", "note": "Its form is of a sort that usually isn't the lowest at this charge. Its form relaxes to another structure in HSE06.", "r²SCAN": 326.0, "LAK": 323.0, "HSE06": 342.0}, {"member": "cell 7, site 121, In 49 (4 O and 1 H)", "note": "Its form leaves a lasting rearrangement of the film. Its form is of a sort that usually isn't the lowest at this charge.", "r²SCAN": 278.0, "LAK": 273.0, "HSE06": 290.0}, {"member": "cell 7, site 153, In 29 (4 O and 1 H)", "note": "Its form leaves a lasting rearrangement of the film. Its form lies over another that a wider search found at its site. Its form is of a sort that usually isn't the lowest at this charge.", "r²SCAN": 265.0, "LAK": 264.0, "HSE06": 278.0}, {"member": "cell 7, site 153, from a later search, In 29 (4 O and 1 H)", "note": "Its form leaves a lasting rearrangement of the film. Its form is of a sort that usually isn't the lowest at this charge.", "r²SCAN": 309.0, "LAK": 305.0, "HSE06": 324.0}]}, {"quantity": "the size of ¹¹⁵In's C_Q at a metal with a share of the trapped electrons at charge −1 (with two electrons trapped on metals), in MHz", "methods_and_checks": ["Plane-wave PAW DFT in VASP 6.6.1, with the potentials In_d, Ga_d_GW, Zn, O and H, at 450 eV, in a periodic amorphous cell of about 72 metal atoms, made self-consistent at the one k-point (¼, ¼, ¼). Each run begins with a rough one in PBEsol, which in a charged cell gives a BRMIX warning, as it starts from neutral atoms. Every run is a single point at a structure that r²SCAN relaxed in our DFT code, in a cell that a learned potential had quenched. A defect's structure is a minimum from a search about one site. It needn't be the lowest there, nor its charge the stable one. The cell has one defect for about 100 O, and a uniform background cancels any charge. Its O are matched to the perfect film's by the least movement, which also names any vacant site, and a distance from the defect is from the nearest of that site and its H. r²SCAN and LAK are meta-GGAs, and HSE06 is a screened hybrid. A quadrupole coupling, as NMR sees it, is C_Q = eQV_zz/h, where V_zz is the largest principal value in size of the electric field gradient at the nucleus, with the atoms at rest and no spin. η is that tensor's asymmetry, from 0 to 1, and near 1 the sign of C_Q means little. Q is 2.85783 for ²H, −25.58 for ¹⁷O, 772 for ¹¹⁵In, 107 for ⁷¹Ga and 122 for ⁶⁷Zn, in mb (Pyykkö, Mol. Phys. 116, 1328, 2018), the last good to 8%. The cores are frozen, so their polarisation is left out. The atoms described are any H, any hydroxyl's O, the nearest metal to any H on metal and, where electrons are trapped, the nearby metal or pair of metals whose spheres gain most s electrons in r²SCAN. Beside an H, those must also match the metals that hold the electrons in our DFT code. If that leaves no O or no metal, the most changed one is added, which is that within 4 Å whose 1s level the defect moves most, up or down. In, Ga and Zn count as bonded to O within 2.65, 2.35 and 2.5 Å, and to H within 2.45, 2.2 and 2.25, and H to O within 1.3. Against PySCF's r²SCAN with all electrons in 11 small molecules, the gradients at In, Ga and Zn were on average 10 to 12% too small with the usual potentials, and 2 to 4% with semicore ones, which free the next s and p shells. With either they were about 4% too small at O, and 3% too large at H. In four cells of amorphous InGaZnO₄, semicore potentials raised In's by 10%, Ga's by 9% and Zn's by 4%. No value here is corrected for that. In five defects' cells with the usual potentials, a cutoff of 600 eV or four k-points moved an element's in r²SCAN by under 1% on average. No larger cell was tried, and no second code has repeated a film. Against seven measured couplings of Zn, Ga and O in crystalline oxides and hydroxides, r²SCAN's median miss was 20%, which misses our bar of 15%, LAK's 20% and HSE06's 18%. r²SCAN's were 20 to 26% too small at three Ga, 43% at the one Zn, and up to 17% too large at three O. With semicore potentials, which we tried afterwards, its median miss was 18%. We found none at In or H, or in a film."], "members": [{"member": "cell 1, site 130, In 16 (5 O)", "note": "Its form is shallow in r²SCAN, and may ionise in a larger cell. Its form is of a sort that in HSE06 is almost never as stable as charge +1, except in Ga-rich films with no In.", "r²SCAN": 174.0, "LAK": 193.0, "HSE06": 196.0}, {"member": "cell 1, site 130, In 3 (3 O)", "note": "Its form is shallow in r²SCAN, and may ionise in a larger cell. Its form is of a sort that in HSE06 is almost never as stable as charge +1, except in Ga-rich films with no In.", "r²SCAN": 273.0, "LAK": 277.0, "HSE06": 291.0}, {"member": "cell 1, site 137, In 47 (3 O)", "note": "Its form is shallow in r²SCAN, and may ionise in a larger cell. Its form leaves a lasting rearrangement of the film. Its form is of a sort that in HSE06 is almost never as stable as charge +1, except in Ga-rich films with no In.", "r²SCAN": 282.0, "LAK": 289.0, "HSE06": 303.0}, {"member": "cell 1, site 141, In 8 (3 O)", "note": "Its form is shallow in r²SCAN, and may ionise in a larger cell. Its form is of a sort that in HSE06 is almost never as stable as charge +1, except in Ga-rich films with no In.", "r²SCAN": 305.0, "LAK": 306.0}, {"member": "cell 1, site 161, In 7 (3 O)", "note": "Its form is shallow in r²SCAN, and may ionise in a larger cell. Its form leaves a lasting rearrangement of the film. Its form is of a sort that in HSE06 is almost never as stable as charge +1, except in Ga-rich films with no In.", "r²SCAN": 214.0, "LAK": 232.0, "HSE06": 239.0}, {"member": "cell 1, site 161, from a search for H on metal, In 7 (3 O)", "note": "Its form is shallow in r²SCAN, and may ionise in a larger cell. Its form leaves a lasting rearrangement of the film. Its form is of a sort that in HSE06 is almost never as stable as charge +1, except in Ga-rich films with no In. Its form relaxes to another structure in HSE06.", "r²SCAN": 278.0, "LAK": 283.0, "HSE06": 297.0}, {"member": "cell 2, site 141, In 35 (4 O)", "note": "Its form is shallow in r²SCAN, and may ionise in a larger cell. Its form leaves a lasting rearrangement of the film. Its form is of a sort that in HSE06 is almost never as stable as charge +1, except in Ga-rich films with no In.", "r²SCAN": 106.0, "LAK": 107.0, "HSE06": 112.0}, {"member": "cell 2, site 141, In 4 (4 O)", "note": "Its form is shallow in r²SCAN, and may ionise in a larger cell. Its form leaves a lasting rearrangement of the film. Its form is of a sort that in HSE06 is almost never as stable as charge +1, except in Ga-rich films with no In.", "r²SCAN": 191.0, "LAK": 197.0, "HSE06": 203.0}, {"member": "cell 2, site 75, In 48 (4 O)", "note": "Its form is shallow in r²SCAN, and may ionise in a larger cell. Its form is of a sort that in HSE06 is almost never as stable as charge +1, except in Ga-rich films with no In.", "r²SCAN": 141.0, "LAK": 141.0, "HSE06": 149.0}, {"member": "cell 2, site 77, In 45 (4 O)", "note": "Its form leaves a lasting rearrangement of the film. Its form lies over another that a wider search found at its site. Its form is of a sort that in HSE06 is almost never as stable as charge +1, except in Ga-rich films with no In.", "r²SCAN": 247.0, "LAK": 267.0, "HSE06": 266.0}, {"member": "cell 2, site 77, In 53 (4 O)", "note": "Its form leaves a lasting rearrangement of the film. Its form lies over another that a wider search found at its site. Its form is of a sort that in HSE06 is almost never as stable as charge +1, except in Ga-rich films with no In.", "r²SCAN": 113.0, "LAK": 122.0, "HSE06": 124.0}, {"member": "cell 2, site 94, In 35 (4 O)", "note": "Its form leaves a lasting rearrangement of the film. Its form is of a sort that in HSE06 is almost never as stable as charge +1, except in Ga-rich films with no In.", "r²SCAN": 161.0, "LAK": 173.0, "HSE06": 174.0}, {"member": "cell 2, site 94, In 45 (4 O)", "note": "Its form leaves a lasting rearrangement of the film. Its form is of a sort that in HSE06 is almost never as stable as charge +1, except in Ga-rich films with no In.", "r²SCAN": 153.0, "LAK": 162.0, "HSE06": 164.0}, {"member": "cell 3, site 114, In 6 (4 O)", "note": "Its form is shallow in r²SCAN, and may ionise in a larger cell. Its form leaves a lasting rearrangement of the film. Its form is of a sort that in HSE06 is almost never as stable as charge +1, except in Ga-rich films with no In.", "r²SCAN": 381.0, "LAK": 392.0, "HSE06": 406.0}, {"note": "Its form is shallow in r²SCAN, and may ionise in a larger cell. Its form leaves a lasting rearrangement of the film. Its form is of a sort that in HSE06 is almost never as stable as charge +1, except in Ga-rich films with no In."}, {"member": "cell 3, site 85, In 26 (3 O)", "note": "Its form is shallow in r²SCAN, and may ionise in a larger cell. Its form is of a sort that in HSE06 is almost never as stable as charge +1, except in Ga-rich films with no In.", "r²SCAN": 185.0, "LAK": 195.0, "HSE06": 196.0}, {"member": "cell 3, site 85, In 53 (4 O)", "note": "Its form is shallow in r²SCAN, and may ionise in a larger cell. Its form is of a sort that in HSE06 is almost never as stable as charge +1, except in Ga-rich films with no In.", "r²SCAN": 136.0, "LAK": 138.0}, {"member": "cell 3, site 87, In 47 (3 O)", "note": "Its form is shallow in r²SCAN, and may ionise in a larger cell. Its form is of a sort that in HSE06 is almost never as stable as charge +1, except in Ga-rich films with no In.", "LAK": 234.0, "HSE06": 254.0}, {"member": "cell 4, site 117, In 2 (4 O)", "note": "Its form is shallow in r²SCAN, and may ionise in a larger cell. Its form is of a sort that in HSE06 is almost never as stable as charge +1, except in Ga-rich films with no In.", "r²SCAN": 302.0, "HSE06": 329.0}, {"member": "cell 4, site 123, In 2 (5 O)", "note": "Its form is shallow in r²SCAN, and may ionise in a larger cell. Its form is of a sort that in HSE06 is almost never as stable as charge +1, except in Ga-rich films with no In.", "r²SCAN": 170.0, "LAK": 182.0, "HSE06": 185.0}, {"member": "cell 4, site 123, In 54 (4 O)", "note": "Its form is shallow in r²SCAN, and may ionise in a larger cell. Its form is of a sort that in HSE06 is almost never as stable as charge +1, except in Ga-rich films with no In.", "r²SCAN": 131.0, "LAK": 151.0, "HSE06": 156.0}, {"member": "cell 4, site 130, In 21 (4 O)", "note": "Its form leaves a lasting rearrangement of the film. Its form lies over another that a wider search found at its site. Its form is of a sort that in HSE06 is almost never as stable as charge +1, except in Ga-rich films with no In.", "r²SCAN": 359.0, "LAK": 373.0, "HSE06": 385.0}, {"member": "cell 4, site 170, In 42 (4 O)", "note": "Its form is shallow in r²SCAN, and may ionise in a larger cell. Its form leaves a lasting rearrangement of the film. Its form is of a sort that in HSE06 is almost never as stable as charge +1, except in Ga-rich films with no In.", "r²SCAN": 289.0, "LAK": 306.0, "HSE06": 311.0}, {"member": "cell 5, site 167, In 7 (5 O)", "note": "Its form is shallow in r²SCAN, and may ionise in a larger cell. Its form leaves a lasting rearrangement of the film. Its form lies over another that a wider search found at its site. Its form is of a sort that in HSE06 is almost never as stable as charge +1, except in Ga-rich films with no In.", "r²SCAN": 292.0, "LAK": 313.0, "HSE06": 316.0}, {"member": "cell 5, site 167, from a search of the whole cell, In 7 (3 O)", "note": "Its form is shallow in r²SCAN, and may ionise in a larger cell. Its form is of a sort that in HSE06 is almost never as stable as charge +1, except in Ga-rich films with no In.", "r²SCAN": 356.0, "LAK": 375.0, "HSE06": 380.0}, {"member": "cell 5, site 176, In 11 (4 O)", "note": "Its form leaves a lasting rearrangement of the film. Its form is of a sort that in HSE06 is almost never as stable as charge +1, except in Ga-rich films with no In.", "r²SCAN": 163.0, "LAK": 185.0, "HSE06": 179.0}, {"member": "cell 5, site 176, In 24 (5 O)", "note": "Its form leaves a lasting rearrangement of the film. Its form is of a sort that in HSE06 is almost never as stable as charge +1, except in Ga-rich films with no In.", "r²SCAN": 181.0, "LAK": 189.0, "HSE06": 195.0}, {"member": "cell 5, site 78, In 37 (5 O)", "note": "Its form is shallow in r²SCAN, and may ionise in a larger cell. Its form is of a sort that in HSE06 is almost never as stable as charge +1, except in Ga-rich films with no In.", "r²SCAN": 179.0, "LAK": 198.0, "HSE06": 199.0}, {"member": "cell 5, site 78, In 53 (4 O)", "note": "Its form is shallow in r²SCAN, and may ionise in a larger cell. Its form is of a sort that in HSE06 is almost never as stable as charge +1, except in Ga-rich films with no In.", "r²SCAN": 153.0, "LAK": 161.0, "HSE06": 161.0}, {"member": "cell 5, site 95, In 49 (4 O)", "note": "Its form leaves a lasting rearrangement of the film. Its form is of a sort that in HSE06 is almost never as stable as charge +1, except in Ga-rich films with no In.", "r²SCAN": 219.0, "LAK": 224.0, "HSE06": 230.0}, {"member": "cell 5, site 95, In 7 (4 O)", "note": "Its form leaves a lasting rearrangement of the film. Its form is of a sort that in HSE06 is almost never as stable as charge +1, except in Ga-rich films with no In.", "r²SCAN": 331.0, "LAK": 339.0, "HSE06": 348.0}, {"member": "cell 6, site 122, In 3 (4 O)", "note": "Its form is shallow in r²SCAN, and may ionise in a larger cell. Its form is of a sort that in HSE06 is almost never as stable as charge +1, except in Ga-rich films with no In.", "r²SCAN": 387.0, "LAK": 403.0, "HSE06": 412.0}, {"member": "cell 6, site 122, In 5 (5 O)", "note": "Its form is shallow in r²SCAN, and may ionise in a larger cell. Its form is of a sort that in HSE06 is almost never as stable as charge +1, except in Ga-rich films with no In.", "r²SCAN": 178.0, "LAK": 185.0, "HSE06": 192.0}, {"member": "cell 6, site 125, In 41 (3 O)", "note": "Its form leaves a lasting rearrangement of the film. Its form is of a sort that in HSE06 is almost never as stable as charge +1, except in Ga-rich films with no In.", "LAK": 254.0, "HSE06": 262.0}, {"member": "cell 6, site 133, In 25 (4 O)", "note": "Its form is shallow in r²SCAN, and may ionise in a larger cell. Its form is of a sort that in HSE06 is almost never as stable as charge +1, except in Ga-rich films with no In.", "r²SCAN": 201.0, "LAK": 187.0, "HSE06": 205.0}, {"member": "cell 6, site 133, In 36 (4 O)", "note": "Its form is shallow in r²SCAN, and may ionise in a larger cell. Its form is of a sort that in HSE06 is almost never as stable as charge +1, except in Ga-rich films with no In.", "r²SCAN": 265.0, "LAK": 271.0, "HSE06": 281.0}, {"member": "cell 6, site 79, In 50 (4 O)", "note": "Its form is shallow in r²SCAN, and may ionise in a larger cell. Its form leaves a lasting rearrangement of the film. Its form is of a sort that in HSE06 is almost never as stable as charge +1, except in Ga-rich films with no In.", "r²SCAN": 210.0, "LAK": 207.0, "HSE06": 218.0}, {"member": "cell 6, site 79, In 55 (4 O)", "note": "Its form is shallow in r²SCAN, and may ionise in a larger cell. Its form leaves a lasting rearrangement of the film. Its form is of a sort that in HSE06 is almost never as stable as charge +1, except in Ga-rich films with no In.", "r²SCAN": 87.0, "LAK": 100.0, "HSE06": 98.0}, {"member": "cell 7, site 116, In 26 (4 O)", "note": "Its form is shallow in r²SCAN, and may ionise in a larger cell. Its form leaves a lasting rearrangement of the film. Its form is of a sort that in HSE06 is almost never as stable as charge +1, except in Ga-rich films with no In.", "r²SCAN": 517.0, "LAK": 530.0, "HSE06": 546.0}, {"member": "cell 7, site 121, In 49 (4 O)", "note": "Its form is shallow in r²SCAN, and may ionise in a larger cell. Its form leaves a lasting rearrangement of the film. Its form is of a sort that in HSE06 is almost never as stable as charge +1, except in Ga-rich films with no In.", "r²SCAN": 173.0, "LAK": 192.0, "HSE06": 189.0}, {"member": "cell 7, site 128, In 46 (4 O)", "note": "Its form is shallow in r²SCAN, and may ionise in a larger cell. Its form leaves a lasting rearrangement of the film. Its form lies over another that a wider search found at its site. Its form is of a sort that in HSE06 is almost never as stable as charge +1, except in Ga-rich films with no In. Its form relaxes to another structure in HSE06.", "r²SCAN": 323.0, "LAK": 329.0, "HSE06": 341.0}, {"member": "cell 7, site 153, In 12 (5 O)", "note": "Its form lies over another that a wider search found at its site. Its form is of a sort that in HSE06 is almost never as stable as charge +1, except in Ga-rich films with no In.", "r²SCAN": 153.0, "LAK": 161.0, "HSE06": 164.0}, {"member": "cell 7, site 153, In 26 (4 O)", "note": "Its form lies over another that a wider search found at its site. Its form is of a sort that in HSE06 is almost never as stable as charge +1, except in Ga-rich films with no In.", "r²SCAN": 382.0, "LAK": 397.0, "HSE06": 406.0}]}, {"quantity": "the size of ¹⁷O's C_Q at a hydroxyl's O at charge −1 (with two electrons trapped on metals), in MHz", "methods_and_checks": ["Plane-wave PAW DFT in VASP 6.6.1, with the potentials In_d, Ga_d_GW, Zn, O and H, at 450 eV, in a periodic amorphous cell of about 72 metal atoms, made self-consistent at the one k-point (¼, ¼, ¼). Each run begins with a rough one in PBEsol, which in a charged cell gives a BRMIX warning, as it starts from neutral atoms. Every run is a single point at a structure that r²SCAN relaxed in our DFT code, in a cell that a learned potential had quenched. A defect's structure is a minimum from a search about one site. It needn't be the lowest there, nor its charge the stable one. The cell has one defect for about 100 O, and a uniform background cancels any charge. Its O are matched to the perfect film's by the least movement, which also names any vacant site, and a distance from the defect is from the nearest of that site and its H. r²SCAN and LAK are meta-GGAs, and HSE06 is a screened hybrid. A quadrupole coupling, as NMR sees it, is C_Q = eQV_zz/h, where V_zz is the largest principal value in size of the electric field gradient at the nucleus, with the atoms at rest and no spin. η is that tensor's asymmetry, from 0 to 1, and near 1 the sign of C_Q means little. Q is 2.85783 for ²H, −25.58 for ¹⁷O, 772 for ¹¹⁵In, 107 for ⁷¹Ga and 122 for ⁶⁷Zn, in mb (Pyykkö, Mol. Phys. 116, 1328, 2018), the last good to 8%. The cores are frozen, so their polarisation is left out. The atoms described are any H, any hydroxyl's O, the nearest metal to any H on metal and, where electrons are trapped, the nearby metal or pair of metals whose spheres gain most s electrons in r²SCAN. Beside an H, those must also match the metals that hold the electrons in our DFT code. If that leaves no O or no metal, the most changed one is added, which is that within 4 Å whose 1s level the defect moves most, up or down. In, Ga and Zn count as bonded to O within 2.65, 2.35 and 2.5 Å, and to H within 2.45, 2.2 and 2.25, and H to O within 1.3. Against PySCF's r²SCAN with all electrons in 11 small molecules, the gradients at In, Ga and Zn were on average 10 to 12% too small with the usual potentials, and 2 to 4% with semicore ones, which free the next s and p shells. With either they were about 4% too small at O, and 3% too large at H. In four cells of amorphous InGaZnO₄, semicore potentials raised In's by 10%, Ga's by 9% and Zn's by 4%. No value here is corrected for that. In five defects' cells with the usual potentials, a cutoff of 600 eV or four k-points moved an element's in r²SCAN by under 1% on average. No larger cell was tried, and no second code has repeated a film. Against seven measured couplings of Zn, Ga and O in crystalline oxides and hydroxides, r²SCAN's median miss was 20%, which misses our bar of 15%, LAK's 20% and HSE06's 18%. r²SCAN's were 20 to 26% too small at three Ga, 43% at the one Zn, and up to 17% too large at three O. With semicore potentials, which we tried afterwards, its median miss was 18%. We found none at In or H, or in a film."], "members": [{"member": "cell 1, site 130, O 107 (In2Zn)", "note": "Its form is shallow in r²SCAN, and may ionise in a larger cell. Its form is of a sort that in HSE06 is almost never as stable as charge +1, except in Ga-rich films with no In.", "r²SCAN": 4.74, "LAK": 5.06, "HSE06": 4.71}, {"member": "cell 1, site 137, O 172 (In2Zn)", "note": "Its form is shallow in r²SCAN, and may ionise in a larger cell. Its form leaves a lasting rearrangement of the film. Its form is of a sort that in HSE06 is almost never as stable as charge +1, except in Ga-rich films with no In.", "r²SCAN": 6.34, "LAK": 6.66, "HSE06": 6.26}, {"member": "cell 1, site 141, O 142 (In3)", "note": "Its form is shallow in r²SCAN, and may ionise in a larger cell. Its form is of a sort that in HSE06 is almost never as stable as charge +1, except in Ga-rich films with no In.", "r²SCAN": 5.15, "LAK": 5.51, "HSE06": 5.2}, {"member": "cell 1, site 161, O 161 (In3)", "note": "Its form is shallow in r²SCAN, and may ionise in a larger cell. Its form leaves a lasting rearrangement of the film. Its form is of a sort that in HSE06 is almost never as stable as charge +1, except in Ga-rich films with no In.", "r²SCAN": 4.83, "LAK": 5.22, "HSE06": 4.72}, {"member": "cell 1, site 161, from a search for H on metal, O 96 (In3)", "note": "Its form is shallow in r²SCAN, and may ionise in a larger cell. Its form leaves a lasting rearrangement of the film. Its form is of a sort that in HSE06 is almost never as stable as charge +1, except in Ga-rich films with no In. Its form relaxes to another structure in HSE06.", "r²SCAN": 5.37, "LAK": 5.54, "HSE06": 5.21}, {"member": "cell 2, site 141, O 137 (In2)", "note": "Its form is shallow in r²SCAN, and may ionise in a larger cell. Its form leaves a lasting rearrangement of the film. Its form is of a sort that in HSE06 is almost never as stable as charge +1, except in Ga-rich films with no In.", "r²SCAN": 5.57, "LAK": 5.44, "HSE06": 5.71}, {"member": "cell 2, site 75, O 102 (In3)", "note": "Its form is shallow in r²SCAN, and may ionise in a larger cell. Its form is of a sort that in HSE06 is almost never as stable as charge +1, except in Ga-rich films with no In.", "r²SCAN": 5.98, "LAK": 6.32, "HSE06": 5.91}, {"member": "cell 2, site 77, O 169 (In3)", "note": "Its form leaves a lasting rearrangement of the film. Its form lies over another that a wider search found at its site. Its form is of a sort that in HSE06 is almost never as stable as charge +1, except in Ga-rich films with no In.", "r²SCAN": 6.35, "LAK": 6.68, "HSE06": 6.29}, {"member": "cell 2, site 94, O 142 (In2Ga)", "note": "Its form leaves a lasting rearrangement of the film. Its form is of a sort that in HSE06 is almost never as stable as charge +1, except in Ga-rich films with no In.", "r²SCAN": 6.53, "LAK": 6.48, "HSE06": 6.59}, {"member": "cell 3, site 114, O 113 (InGa)", "note": "Its form is shallow in r²SCAN, and may ionise in a larger cell. Its form leaves a lasting rearrangement of the film. Its form is of a sort that in HSE06 is almost never as stable as charge +1, except in Ga-rich films with no In.", "r²SCAN": 7.09, "LAK": 7.35, "HSE06": 7.07}, {"note": "Its form is shallow in r²SCAN, and may ionise in a larger cell. Its form leaves a lasting rearrangement of the film. Its form is of a sort that in HSE06 is almost never as stable as charge +1, except in Ga-rich films with no In."}, {"member": "cell 3, site 85, O 78 (In3)", "note": "Its form is shallow in r²SCAN, and may ionise in a larger cell. Its form is of a sort that in HSE06 is almost never as stable as charge +1, except in Ga-rich films with no In.", "r²SCAN": 4.86, "LAK": 5.07, "HSE06": 4.97}, {"note": "Its form is shallow in r²SCAN, and may ionise in a larger cell. Its form is of a sort that in HSE06 is almost never as stable as charge +1, except in Ga-rich films with no In.", "r²SCAN": 6.84, "LAK": 6.6, "HSE06": 7.04}, {"member": "cell 4, site 117, O 151 (In2Zn)", "note": "Its form is shallow in r²SCAN, and may ionise in a larger cell. Its form is of a sort that in HSE06 is almost never as stable as charge +1, except in Ga-rich films with no In.", "r²SCAN": 5.6, "LAK": 5.98, "HSE06": 5.56}, {"member": "cell 4, site 123, O 123 (In3)", "note": "Its form is shallow in r²SCAN, and may ionise in a larger cell. Its form is of a sort that in HSE06 is almost never as stable as charge +1, except in Ga-rich films with no In.", "r²SCAN": 6.61, "LAK": 6.92, "HSE06": 6.52}, {"member": "cell 4, site 130, O 142 (In2)", "note": "Its form leaves a lasting rearrangement of the film. Its form lies over another that a wider search found at its site. Its form is of a sort that in HSE06 is almost never as stable as charge +1, except in Ga-rich films with no In.", "r²SCAN": 6.03, "LAK": 6.28, "HSE06": 6.02}, {"member": "cell 4, site 170, O 124 (In2)", "note": "Its form is shallow in r²SCAN, and may ionise in a larger cell. Its form leaves a lasting rearrangement of the film. Its form is of a sort that in HSE06 is almost never as stable as charge +1, except in Ga-rich films with no In.", "LAK": 6.1, "HSE06": 5.93}, {"member": "cell 5, site 167, O 106 (In2Zn)", "note": "Its form is shallow in r²SCAN, and may ionise in a larger cell. Its form leaves a lasting rearrangement of the film. Its form lies over another that a wider search found at its site. Its form is of a sort that in HSE06 is almost never as stable as charge +1, except in Ga-rich films with no In.", "r²SCAN": 3.98, "LAK": 4.43, "HSE06": 3.92}, {"member": "cell 5, site 167, from a search of the whole cell, O 117 (In3)", "note": "Its form is shallow in r²SCAN, and may ionise in a larger cell. Its form is of a sort that in HSE06 is almost never as stable as charge +1, except in Ga-rich films with no In.", "r²SCAN": 3.96, "LAK": 4.21, "HSE06": 3.98}, {"member": "cell 5, site 176, O 106 (In2Zn)", "note": "Its form leaves a lasting rearrangement of the film. Its form is of a sort that in HSE06 is almost never as stable as charge +1, except in Ga-rich films with no In.", "r²SCAN": 5.26, "LAK": 5.54, "HSE06": 5.32}, {"member": "cell 5, site 78, O 119 (In2Ga)", "note": "Its form is shallow in r²SCAN, and may ionise in a larger cell. Its form is of a sort that in HSE06 is almost never as stable as charge +1, except in Ga-rich films with no In.", "r²SCAN": 5.36, "HSE06": 5.39}, {"member": "cell 5, site 95, O 173 (In2)", "note": "Its form leaves a lasting rearrangement of the film. Its form is of a sort that in HSE06 is almost never as stable as charge +1, except in Ga-rich films with no In.", "r²SCAN": 5.01, "LAK": 5.11, "HSE06": 5.13}, {"member": "cell 6, site 122, O 106 (In2Zn)", "note": "Its form is shallow in r²SCAN, and may ionise in a larger cell. Its form is of a sort that in HSE06 is almost never as stable as charge +1, except in Ga-rich films with no In.", "r²SCAN": 6.54, "LAK": 6.93, "HSE06": 6.5}, {"member": "cell 6, site 125, O 100 (In2Zn)", "note": "Its form leaves a lasting rearrangement of the film. Its form is of a sort that in HSE06 is almost never as stable as charge +1, except in Ga-rich films with no In.", "r²SCAN": 5.42, "LAK": 5.63, "HSE06": 5.5}, {"member": "cell 6, site 133, O 133 (In2)", "note": "Its form is shallow in r²SCAN, and may ionise in a larger cell. Its form is of a sort that in HSE06 is almost never as stable as charge +1, except in Ga-rich films with no In.", "r²SCAN": 6.4, "LAK": 6.71, "HSE06": 6.37}, {"member": "cell 6, site 79, O 88 (In2)", "note": "Its form is shallow in r²SCAN, and may ionise in a larger cell. Its form leaves a lasting rearrangement of the film. Its form is of a sort that in HSE06 is almost never as stable as charge +1, except in Ga-rich films with no In.", "r²SCAN": 4.18, "LAK": 4.51, "HSE06": 4.14}, {"member": "cell 7, site 116, O 106 (In3)", "note": "Its form is shallow in r²SCAN, and may ionise in a larger cell. Its form leaves a lasting rearrangement of the film. Its form is of a sort that in HSE06 is almost never as stable as charge +1, except in Ga-rich films with no In.", "r²SCAN": 6.03, "LAK": 6.35, "HSE06": 5.91}, {"member": "cell 7, site 121, O 147 (In2Zn)", "note": "Its form is shallow in r²SCAN, and may ionise in a larger cell. Its form leaves a lasting rearrangement of the film. Its form is of a sort that in HSE06 is almost never as stable as charge +1, except in Ga-rich films with no In.", "r²SCAN": 5.83, "LAK": 6.02, "HSE06": 5.94}, {"member": "cell 7, site 128, O 94 (In3)", "note": "Its form is shallow in r²SCAN, and may ionise in a larger cell. Its form leaves a lasting rearrangement of the film. Its form lies over another that a wider search found at its site. Its form is of a sort that in HSE06 is almost never as stable as charge +1, except in Ga-rich films with no In. Its form relaxes to another structure in HSE06.", "r²SCAN": 4.94, "LAK": 5.24, "HSE06": 4.91}, {"member": "cell 7, site 153, O 106 (In2Ga)", "note": "Its form lies over another that a wider search found at its site. Its form is of a sort that in HSE06 is almost never as stable as charge +1, except in Ga-rich films with no In.", "r²SCAN": 4.86, "LAK": 5.13, "HSE06": 4.88}]}, {"quantity": "the size of ¹⁷O's C_Q at a hydroxyl's O at charge +1, in MHz", "methods_and_checks": ["Plane-wave PAW DFT in VASP 6.6.1, with the potentials In_d, Ga_d_GW, Zn, O and H, at 450 eV, in a periodic amorphous cell of about 72 metal atoms, made self-consistent at the one k-point (¼, ¼, ¼). Each run begins with a rough one in PBEsol, which in a charged cell gives a BRMIX warning, as it starts from neutral atoms. Every run is a single point at a structure that r²SCAN relaxed in our DFT code, in a cell that a learned potential had quenched. A defect's structure is a minimum from a search about one site. It needn't be the lowest there, nor its charge the stable one. The cell has one defect for about 100 O, and a uniform background cancels any charge. Its O are matched to the perfect film's by the least movement, which also names any vacant site, and a distance from the defect is from the nearest of that site and its H. r²SCAN and LAK are meta-GGAs, and HSE06 is a screened hybrid. A quadrupole coupling, as NMR sees it, is C_Q = eQV_zz/h, where V_zz is the largest principal value in size of the electric field gradient at the nucleus, with the atoms at rest and no spin. η is that tensor's asymmetry, from 0 to 1, and near 1 the sign of C_Q means little. Q is 2.85783 for ²H, −25.58 for ¹⁷O, 772 for ¹¹⁵In, 107 for ⁷¹Ga and 122 for ⁶⁷Zn, in mb (Pyykkö, Mol. Phys. 116, 1328, 2018), the last good to 8%. The cores are frozen, so their polarisation is left out. The atoms described are any H, any hydroxyl's O, the nearest metal to any H on metal and, where electrons are trapped, the nearby metal or pair of metals whose spheres gain most s electrons in r²SCAN. Beside an H, those must also match the metals that hold the electrons in our DFT code. If that leaves no O or no metal, the most changed one is added, which is that within 4 Å whose 1s level the defect moves most, up or down. In, Ga and Zn count as bonded to O within 2.65, 2.35 and 2.5 Å, and to H within 2.45, 2.2 and 2.25, and H to O within 1.3. Against PySCF's r²SCAN with all electrons in 11 small molecules, the gradients at In, Ga and Zn were on average 10 to 12% too small with the usual potentials, and 2 to 4% with semicore ones, which free the next s and p shells. With either they were about 4% too small at O, and 3% too large at H. In four cells of amorphous InGaZnO₄, semicore potentials raised In's by 10%, Ga's by 9% and Zn's by 4%. No value here is corrected for that. In five defects' cells with the usual potentials, a cutoff of 600 eV or four k-points moved an element's in r²SCAN by under 1% on average. No larger cell was tried, and no second code has repeated a film. Against seven measured couplings of Zn, Ga and O in crystalline oxides and hydroxides, r²SCAN's median miss was 20%, which misses our bar of 15%, LAK's 20% and HSE06's 18%. r²SCAN's were 20 to 26% too small at three Ga, 43% at the one Zn, and up to 17% too large at three O. With semicore potentials, which we tried afterwards, its median miss was 18%. We found none at In or H, or in a film."], "members": [{"member": "cell 1, site 130, O 118 (In2Zn)", "r²SCAN": 5.61, "LAK": 5.92, "HSE06": 5.58}, {"member": "cell 1, site 137, O 106 (In2)", "note": "Its form leaves a lasting rearrangement of the film.", "r²SCAN": 5.66, "LAK": 5.93, "HSE06": 5.69}, {"member": "cell 1, site 141, O 171 (In3)", "r²SCAN": 6.18, "LAK": 6.5, "HSE06": 6.14}, {"member": "cell 2, site 141, O 97 (In2)", "note": "Its form leaves a lasting rearrangement of the film.", "r²SCAN": 5.67, "LAK": 5.55}, {"note": "Its form leaves a lasting rearrangement of the film."}, {"member": "cell 2, site 77, O 77 (In2Zn)", "r²SCAN": 3.69, "LAK": 3.99, "HSE06": 3.73}, {"member": "cell 2, site 94, O 94 (In3)", "r²SCAN": 5.97, "LAK": 6.3, "HSE06": 5.9}, {"member": "cell 3, site 114, O 134 (In3)", "note": "Its form leaves a lasting rearrangement of the film. Its form relaxes to another structure in HSE06.", "r²SCAN": 4.09, "LAK": 4.07, "HSE06": 4.18}, {"r²SCAN": 4.72, "LAK": 5.02, "HSE06": 4.73}, {"member": "cell 3, site 85, O 85 (In3)", "r²SCAN": 6.45, "LAK": 6.82, "HSE06": 6.38}, {"member": "cell 3, site 87, O 132 (In3)", "r²SCAN": 4.0, "LAK": 4.33, "HSE06": 3.96}, {"member": "cell 4, site 117, O 151 (In2Zn)", "r²SCAN": 5.23, "LAK": 5.54, "HSE06": 5.22}, {"member": "cell 4, site 123, O 121 (In3)", "r²SCAN": 3.96, "LAK": 4.17, "HSE06": 4.0}, {"member": "cell 4, site 130, O 142 (In2)", "r²SCAN": 6.72, "LAK": 6.99, "HSE06": 6.7}, {"member": "cell 4, site 170, O 170 (In2)", "note": "Its form leaves a lasting rearrangement of the film. Its form lies over another that a wider search found at its site.", "r²SCAN": 5.27, "LAK": 5.39, "HSE06": 5.37}, {"member": "cell 5, site 167, O 117 (In3)", "note": "Its form lies over another that a wider search found at its site.", "r²SCAN": 3.38, "LAK": 3.58, "HSE06": 3.38}, {"member": "cell 5, site 167, from a later search, O 108 (InZn)", "r²SCAN": 4.0, "LAK": 4.07, "HSE06": 4.2}, {"member": "cell 5, site 176, O 90 (In2)", "note": "Its form leaves a lasting rearrangement of the film.", "r²SCAN": 7.27, "LAK": 6.97, "HSE06": 7.5}, {"member": "cell 5, site 78, O 77 (In3)", "r²SCAN": 6.98, "LAK": 7.28, "HSE06": 6.92}, {"member": "cell 5, site 95, O 171 (In3)", "note": "Its form leaves a lasting rearrangement of the film. Its form lies over another that a wider search found at its site.", "r²SCAN": 5.28, "LAK": 5.47, "HSE06": 5.36}, {"member": "cell 6, site 122, O 106 (In2Zn)", "r²SCAN": 6.75, "LAK": 7.07, "HSE06": 6.71}, {"member": "cell 6, site 125, O 169 (InGa)", "note": "Its form leaves a lasting rearrangement of the film.", "r²SCAN": 4.89, "LAK": 5.03, "HSE06": 4.95}, {"member": "cell 6, site 133, O 112 (In3)", "note": "Its form lies over another that a wider search found at its site.", "r²SCAN": 4.97, "LAK": 5.23, "HSE06": 5.02}, {"member": "cell 6, site 79, O 126 (In3)", "note": "Its form leaves a lasting rearrangement of the film.", "r²SCAN": 5.73, "LAK": 6.11, "HSE06": 5.67}, {"member": "cell 7, site 116, O 84 (In2Zn)", "note": "Its form leaves a lasting rearrangement of the film. Its form relaxes to another structure in HSE06.", "r²SCAN": 5.86, "LAK": 6.03, "HSE06": 5.95}, {"member": "cell 7, site 121, O 84 (In2Zn)", "r²SCAN": 5.94, "LAK": 6.12, "HSE06": 6.02}, {"member": "cell 7, site 128, O 143 (In2)", "note": "Its form leaves a lasting rearrangement of the film.", "r²SCAN": 7.0, "LAK": 7.04, "HSE06": 7.11}, {"note": "Its form relaxes to another structure in HSE06.", "r²SCAN": 6.44, "LAK": 6.76, "HSE06": 6.38}]}, {"quantity": "the size of ¹⁷O's C_Q at the most changed O within 4 Å at charge −1, in MHz", "methods_and_checks": ["Plane-wave PAW DFT in VASP 6.6.1, with the potentials In_d, Ga_d_GW, Zn, O and H, at 450 eV, in a periodic amorphous cell of about 72 metal atoms, made self-consistent at the one k-point (¼, ¼, ¼). Each run begins with a rough one in PBEsol, which in a charged cell gives a BRMIX warning, as it starts from neutral atoms. Every run is a single point at a structure that r²SCAN relaxed in our DFT code, in a cell that a learned potential had quenched. A defect's structure is a minimum from a search about one site. It needn't be the lowest there, nor its charge the stable one. The cell has one defect for about 100 O, and a uniform background cancels any charge. Its O are matched to the perfect film's by the least movement, which also names any vacant site, and a distance from the defect is from the nearest of that site and its H. r²SCAN and LAK are meta-GGAs, and HSE06 is a screened hybrid. A quadrupole coupling, as NMR sees it, is C_Q = eQV_zz/h, where V_zz is the largest principal value in size of the electric field gradient at the nucleus, with the atoms at rest and no spin. η is that tensor's asymmetry, from 0 to 1, and near 1 the sign of C_Q means little. Q is 2.85783 for ²H, −25.58 for ¹⁷O, 772 for ¹¹⁵In, 107 for ⁷¹Ga and 122 for ⁶⁷Zn, in mb (Pyykkö, Mol. Phys. 116, 1328, 2018), the last good to 8%. The cores are frozen, so their polarisation is left out. The atoms described are any H, any hydroxyl's O, the nearest metal to any H on metal and, where electrons are trapped, the nearby metal or pair of metals whose spheres gain most s electrons in r²SCAN. Beside an H, those must also match the metals that hold the electrons in our DFT code. If that leaves no O or no metal, the most changed one is added, which is that within 4 Å whose 1s level the defect moves most, up or down. In, Ga and Zn count as bonded to O within 2.65, 2.35 and 2.5 Å, and to H within 2.45, 2.2 and 2.25, and H to O within 1.3. Against PySCF's r²SCAN with all electrons in 11 small molecules, the gradients at In, Ga and Zn were on average 10 to 12% too small with the usual potentials, and 2 to 4% with semicore ones, which free the next s and p shells. With either they were about 4% too small at O, and 3% too large at H. In four cells of amorphous InGaZnO₄, semicore potentials raised In's by 10%, Ga's by 9% and Zn's by 4%. No value here is corrected for that. In five defects' cells with the usual potentials, a cutoff of 600 eV or four k-points moved an element's in r²SCAN by under 1% on average. No larger cell was tried, and no second code has repeated a film. Against seven measured couplings of Zn, Ga and O in crystalline oxides and hydroxides, r²SCAN's median miss was 20%, which misses our bar of 15%, LAK's 20% and HSE06's 18%. r²SCAN's were 20 to 26% too small at three Ga, 43% at the one Zn, and up to 17% too large at three O. With semicore potentials, which we tried afterwards, its median miss was 18%. We found none at In or H, or in a film."], "members": [{"member": "cell 1, site 130, O 93 (In2Zn)", "note": "Its form is of a sort that usually isn't the lowest at this charge.", "r²SCAN": 5.39, "LAK": 5.01, "HSE06": 5.64}, {"member": "cell 1, site 137, O 129 (In3)", "note": "Its form is of a sort that usually isn't the lowest at this charge.", "r²SCAN": 5.12, "LAK": 4.67, "HSE06": 5.41}, {"member": "cell 1, site 141, O 141 (In4)", "note": "Its form is of a sort that usually isn't the lowest at this charge.", "r²SCAN": 1.39, "LAK": 1.33, "HSE06": 1.43}, {"member": "cell 2, site 141, O 116 (In3)", "note": "Its form leaves a lasting rearrangement of the film. Its form is of a sort that usually isn't the lowest at this charge.", "r²SCAN": 4.67, "LAK": 4.24, "HSE06": 4.93}, {"member": "cell 2, site 75, O 122 (In3Ga)", "note": "Its form is of a sort that usually isn't the lowest at this charge.", "r²SCAN": 3.48, "LAK": 3.3, "HSE06": 3.69}, {"member": "cell 2, site 77, O 163 (In3)", "note": "Its form is of a sort that usually isn't the lowest at this charge.", "r²SCAN": 3.09, "LAK": 2.84, "HSE06": 3.26}, {"member": "cell 2, site 94, O 86 (In3Ga)", "note": "Its form leaves a lasting rearrangement of the film. Its form is of a sort that usually isn't the lowest at this charge.", "r²SCAN": 3.36, "LAK": 3.24, "HSE06": 3.45}, {"member": "cell 3, site 114, O 165 (In4)", "note": "Its form is of a sort that usually isn't the lowest at this charge.", "r²SCAN": 2.17, "LAK": 2.1, "HSE06": 2.27}, {"note": "Its form leaves a lasting rearrangement of the film. Its form is of a sort that usually isn't the lowest at this charge.", "r²SCAN": 1.9, "LAK": 1.74, "HSE06": 2.02}, {"member": "cell 3, site 85, O 78 (In3)", "note": "Its form is of a sort that usually isn't the lowest at this charge.", "r²SCAN": 5.52, "LAK": 5.1, "HSE06": 5.8}, {"member": "cell 3, site 87, O 88 (In3Ga)", "note": "Its form is of a sort that usually isn't the lowest at this charge.", "r²SCAN": 2.59, "LAK": 2.53, "HSE06": 2.63}, {"member": "cell 4, site 117, O 155 (In3)", "note": "Its form is of a sort that usually isn't the lowest at this charge.", "r²SCAN": 3.44, "LAK": 3.25, "HSE06": 3.63}, {"member": "cell 4, site 123, O 108 (In3Zn)", "note": "Its form leaves a lasting rearrangement of the film. Its form is of a sort that usually isn't the lowest at this charge.", "r²SCAN": 2.57, "LAK": 2.58, "HSE06": 2.66}, {"member": "cell 4, site 130, O 152 (In3Ga)", "note": "Its form is of a sort that usually isn't the lowest at this charge.", "r²SCAN": 2.15, "LAK": 2.12, "HSE06": 2.2}, {"member": "cell 4, site 170, O 77 (In3)", "note": "Its form is of a sort that usually isn't the lowest at this charge.", "r²SCAN": 3.76, "LAK": 3.34, "HSE06": 4.06}, {"member": "cell 5, site 167, O 167 (In3Zn)", "note": "Its form is of a sort that usually isn't the lowest at this charge.", "r²SCAN": 0.89, "LAK": 0.89, "HSE06": 0.86}, {"member": "cell 5, site 176, O 94 (In4)", "note": "Its form is of a sort that usually isn't the lowest at this charge.", "r²SCAN": 2.15, "LAK": 1.99, "HSE06": 2.31}, {"member": "cell 5, site 78, O 107 (In3)", "note": "Its form is of a sort that usually isn't the lowest at this charge.", "r²SCAN": 3.54, "LAK": 3.33, "HSE06": 3.77}, {"member": "cell 5, site 95, O 101 (In2Ga)", "note": "Its form is of a sort that usually isn't the lowest at this charge.", "r²SCAN": 4.43, "LAK": 4.02, "HSE06": 4.7}, {"member": "cell 6, site 122, O 152 (In3Ga)", "note": "Its form is of a sort that usually isn't the lowest at this charge.", "r²SCAN": 3.7, "LAK": 3.53, "HSE06": 3.81}, {"member": "cell 6, site 125, O 159 (In2Zn2)", "note": "Its form is of a sort that usually isn't the lowest at this charge. Its form relaxes to another structure in HSE06.", "r²SCAN": 1.82, "LAK": 1.6, "HSE06": 1.97}, {"member": "cell 6, site 133, O 114 (In3Ga)", "note": "Its form is of a sort that usually isn't the lowest at this charge. Its form relaxes to another structure in HSE06.", "r²SCAN": 1.24, "LAK": 1.18, "HSE06": 1.26}, {"member": "cell 6, site 79, O 156 (In3)", "note": "Its form is of a sort that usually isn't the lowest at this charge.", "r²SCAN": 3.68, "LAK": 3.39, "HSE06": 3.91}, {"member": "cell 7, site 116, O 75 (In2GaZn)", "note": "Its form is of a sort that usually isn't the lowest at this charge. Its form relaxes to another structure in HSE06.", "r²SCAN": 2.67, "LAK": 2.56, "HSE06": 2.74}, {"member": "cell 7, site 121, O 103 (InGaZn)", "note": "Its form leaves a lasting rearrangement of the film. Its form is of a sort that usually isn't the lowest at this charge.", "r²SCAN": 4.69, "LAK": 4.27, "HSE06": 4.93}, {"member": "cell 7, site 128, O 128 (In2Ga)", "note": "Its form is of a sort that usually isn't the lowest at this charge. Its form relaxes to another structure in HSE06.", "r²SCAN": 5.59, "LAK": 5.15, "HSE06": 5.9}, {"member": "cell 7, site 153, O 93 (In3)", "note": "Its form leaves a lasting rearrangement of the film. Its form lies over another that a wider search found at its site. Its form is of a sort that usually isn't the lowest at this charge.", "r²SCAN": 5.19, "LAK": 4.88, "HSE06": 5.44}, {"member": "cell 7, site 153, from a later search, O 172 (In3)", "note": "Its form leaves a lasting rearrangement of the film. Its form is of a sort that usually isn't the lowest at this charge.", "r²SCAN": 4.9, "LAK": 4.46, "HSE06": 5.2}], "agreement": {"margin": 0.02, "all methods": {"on_each_member's_sign": {"agree": 28, "disagree": 0}, "on_each_pair's_order": {"agree": 367, "disagree": 5, "too_close_to_tell": 6}}, "LAK against r²SCAN": {"on_each_member's_sign": {"agree": 28, "disagree": 0}, "on_each_pair's_order": {"agree": 367, "disagree": 2, "too_close_to_tell": 9}, "mean_difference": -0.23, "mean_absolute_difference_as_percent_of_the_mean_size": 6.8, "mean_absolute_difference_in_changes_between_members_as_percent_of_their_mean_size": 11.1}, "HSE06 against r²SCAN": {"on_each_member's_sign": {"agree": 28, "disagree": 0}, "on_each_pair's_order": {"agree": 372, "disagree": 0, "too_close_to_tell": 6}, "mean_difference": 0.171, "mean_absolute_difference_as_percent_of_the_mean_size": 5.1, "mean_absolute_difference_in_changes_between_members_as_percent_of_their_mean_size": 7.1}}}, {"quantity": "the size of ⁶⁷Zn's C_Q at the most changed metal within 4 Å at charge +1, in MHz", "methods_and_checks": ["Plane-wave PAW DFT in VASP 6.6.1, with the potentials In_d, Ga_d_GW, Zn, O and H, at 450 eV, in a periodic amorphous cell of about 72 metal atoms, made self-consistent at the one k-point (¼, ¼, ¼). Each run begins with a rough one in PBEsol, which in a charged cell gives a BRMIX warning, as it starts from neutral atoms. Every run is a single point at a structure that r²SCAN relaxed in our DFT code, in a cell that a learned potential had quenched. A defect's structure is a minimum from a search about one site. It needn't be the lowest there, nor its charge the stable one. The cell has one defect for about 100 O, and a uniform background cancels any charge. Its O are matched to the perfect film's by the least movement, which also names any vacant site, and a distance from the defect is from the nearest of that site and its H. r²SCAN and LAK are meta-GGAs, and HSE06 is a screened hybrid. A quadrupole coupling, as NMR sees it, is C_Q = eQV_zz/h, where V_zz is the largest principal value in size of the electric field gradient at the nucleus, with the atoms at rest and no spin. η is that tensor's asymmetry, from 0 to 1, and near 1 the sign of C_Q means little. Q is 2.85783 for ²H, −25.58 for ¹⁷O, 772 for ¹¹⁵In, 107 for ⁷¹Ga and 122 for ⁶⁷Zn, in mb (Pyykkö, Mol. Phys. 116, 1328, 2018), the last good to 8%. The cores are frozen, so their polarisation is left out. The atoms described are any H, any hydroxyl's O, the nearest metal to any H on metal and, where electrons are trapped, the nearby metal or pair of metals whose spheres gain most s electrons in r²SCAN. Beside an H, those must also match the metals that hold the electrons in our DFT code. If that leaves no O or no metal, the most changed one is added, which is that within 4 Å whose 1s level the defect moves most, up or down. In, Ga and Zn count as bonded to O within 2.65, 2.35 and 2.5 Å, and to H within 2.45, 2.2 and 2.25, and H to O within 1.3. Against PySCF's r²SCAN with all electrons in 11 small molecules, the gradients at In, Ga and Zn were on average 10 to 12% too small with the usual potentials, and 2 to 4% with semicore ones, which free the next s and p shells. With either they were about 4% too small at O, and 3% too large at H. In four cells of amorphous InGaZnO₄, semicore potentials raised In's by 10%, Ga's by 9% and Zn's by 4%. No value here is corrected for that. In five defects' cells with the usual potentials, a cutoff of 600 eV or four k-points moved an element's in r²SCAN by under 1% on average. No larger cell was tried, and no second code has repeated a film. Against seven measured couplings of Zn, Ga and O in crystalline oxides and hydroxides, r²SCAN's median miss was 20%, which misses our bar of 15%, LAK's 20% and HSE06's 18%. r²SCAN's were 20 to 26% too small at three Ga, 43% at the one Zn, and up to 17% too large at three O. With semicore potentials, which we tried afterwards, its median miss was 18%. We found none at In or H, or in a film."], "members": [{"member": "cell 1, site 130, Zn 69 (4 O)", "r²SCAN": 25.2, "LAK": 25.7, "HSE06": 25.6}, {"member": "cell 2, site 77, Zn 69 (5 O)", "r²SCAN": 13.0, "LAK": 13.3, "HSE06": 13.1}, {"r²SCAN": 15.7, "LAK": 16.0, "HSE06": 16.3}, {"member": "cell 3, site 87, Zn 68 (4 O)", "r²SCAN": 25.1, "LAK": 25.3, "HSE06": 26.1}, {"member": "cell 4, site 117, Zn 69 (4 O)", "r²SCAN": 36.2, "LAK": 36.8, "HSE06": 36.4}], "agreement": {"margin": 0.2, "all methods": {"on_each_member's_sign": {"agree": 5, "disagree": 0}, "on_each_pair's_order": {"agree": 9, "disagree": 1}}, "LAK against r²SCAN": {"on_each_member's_sign": {"agree": 5, "disagree": 0}, "on_each_pair's_order": {"agree": 9, "disagree": 0, "too_close_to_tell": 1}, "mean_difference": 0.38, "mean_absolute_difference_as_percent_of_the_mean_size": 1.6, "mean_absolute_difference_in_changes_between_members_as_percent_of_their_mean_size": 1.8}, "HSE06 against r²SCAN": {"on_each_member's_sign": {"agree": 5, "disagree": 0}, "on_each_pair's_order": {"agree": 9, "disagree": 0, "too_close_to_tell": 1}, "mean_difference": 0.46, "mean_absolute_difference_as_percent_of_the_mean_size": 2.0, "mean_absolute_difference_in_changes_between_members_as_percent_of_their_mean_size": 3.9}}}, {"quantity": "the size of ¹¹⁵In's C_Q at the most changed metal within 4 Å at charge +1, in MHz", "methods_and_checks": ["Plane-wave PAW DFT in VASP 6.6.1, with the potentials In_d, Ga_d_GW, Zn, O and H, at 450 eV, in a periodic amorphous cell of about 72 metal atoms, made self-consistent at the one k-point (¼, ¼, ¼). Each run begins with a rough one in PBEsol, which in a charged cell gives a BRMIX warning, as it starts from neutral atoms. Every run is a single point at a structure that r²SCAN relaxed in our DFT code, in a cell that a learned potential had quenched. A defect's structure is a minimum from a search about one site. It needn't be the lowest there, nor its charge the stable one. The cell has one defect for about 100 O, and a uniform background cancels any charge. Its O are matched to the perfect film's by the least movement, which also names any vacant site, and a distance from the defect is from the nearest of that site and its H. r²SCAN and LAK are meta-GGAs, and HSE06 is a screened hybrid. A quadrupole coupling, as NMR sees it, is C_Q = eQV_zz/h, where V_zz is the largest principal value in size of the electric field gradient at the nucleus, with the atoms at rest and no spin. η is that tensor's asymmetry, from 0 to 1, and near 1 the sign of C_Q means little. Q is 2.85783 for ²H, −25.58 for ¹⁷O, 772 for ¹¹⁵In, 107 for ⁷¹Ga and 122 for ⁶⁷Zn, in mb (Pyykkö, Mol. Phys. 116, 1328, 2018), the last good to 8%. The cores are frozen, so their polarisation is left out. The atoms described are any H, any hydroxyl's O, the nearest metal to any H on metal and, where electrons are trapped, the nearby metal or pair of metals whose spheres gain most s electrons in r²SCAN. Beside an H, those must also match the metals that hold the electrons in our DFT code. If that leaves no O or no metal, the most changed one is added, which is that within 4 Å whose 1s level the defect moves most, up or down. In, Ga and Zn count as bonded to O within 2.65, 2.35 and 2.5 Å, and to H within 2.45, 2.2 and 2.25, and H to O within 1.3. Against PySCF's r²SCAN with all electrons in 11 small molecules, the gradients at In, Ga and Zn were on average 10 to 12% too small with the usual potentials, and 2 to 4% with semicore ones, which free the next s and p shells. With either they were about 4% too small at O, and 3% too large at H. In four cells of amorphous InGaZnO₄, semicore potentials raised In's by 10%, Ga's by 9% and Zn's by 4%. No value here is corrected for that. In five defects' cells with the usual potentials, a cutoff of 600 eV or four k-points moved an element's in r²SCAN by under 1% on average. No larger cell was tried, and no second code has repeated a film. Against seven measured couplings of Zn, Ga and O in crystalline oxides and hydroxides, r²SCAN's median miss was 20%, which misses our bar of 15%, LAK's 20% and HSE06's 18%. r²SCAN's were 20 to 26% too small at three Ga, 43% at the one Zn, and up to 17% too large at three O. With semicore potentials, which we tried afterwards, its median miss was 18%. We found none at In or H, or in a film."], "members": [{"member": "cell 1, site 137, In 29 (5 O)", "note": "Its form leaves a lasting rearrangement of the film.", "r²SCAN": 287.0, "LAK": 285.0, "HSE06": 301.0}, {"member": "cell 1, site 141, In 18 (6 O)", "r²SCAN": 259.0, "LAK": 257.0, "HSE06": 273.0}, {"member": "cell 2, site 141, In 15 (5 O)", "note": "Its form leaves a lasting rearrangement of the film.", "r²SCAN": 252.0, "LAK": 248.0, "HSE06": 268.0}, {"member": "cell 2, site 75, In 41 (6 O)", "note": "Its form leaves a lasting rearrangement of the film."}, {"member": "cell 2, site 94, In 13 (6 O)", "r²SCAN": 73.0, "LAK": 72.0, "HSE06": 79.0}, {"member": "cell 3, site 114, In 30 (6 O)", "note": "Its form leaves a lasting rearrangement of the film. Its form relaxes to another structure in HSE06.", "r²SCAN": 81.0, "LAK": 78.0, "HSE06": 85.0}, {"member": "cell 3, site 85, In 50 (6 O)", "r²SCAN": 108.0, "LAK": 108.0, "HSE06": 114.0}, {"member": "cell 4, site 123, In 3 (6 O)", "r²SCAN": 220.0, "LAK": 217.0, "HSE06": 230.0}, {"member": "cell 4, site 130, In 20 (4 O)", "r²SCAN": 225.0, "LAK": 224.0, "HSE06": 237.0}, {"member": "cell 4, site 170, In 32 (5 O)", "note": "Its form leaves a lasting rearrangement of the film. Its form lies over another that a wider search found at its site.", "r²SCAN": 194.0, "LAK": 193.0, "HSE06": 205.0}, {"member": "cell 5, site 167, In 47 (5 O)", "note": "Its form lies over another that a wider search found at its site.", "r²SCAN": 243.0, "LAK": 238.0, "HSE06": 257.0}, {"member": "cell 5, site 167, from a later search, In 59 (6 O)", "r²SCAN": 207.0, "LAK": 204.0, "HSE06": 216.0}, {"member": "cell 5, site 78, In 23 (5 O)", "r²SCAN": 59.0, "LAK": 57.0, "HSE06": 62.0}, {"member": "cell 5, site 95, In 58 (6 O)", "note": "Its form leaves a lasting rearrangement of the film. Its form lies over another that a wider search found at its site.", "r²SCAN": 136.0, "LAK": 135.0, "HSE06": 143.0}, {"member": "cell 6, site 122, In 5 (6 O)", "r²SCAN": 223.0, "LAK": 223.0, "HSE06": 234.0}, {"member": "cell 6, site 125, In 24 (5 O)", "note": "Its form leaves a lasting rearrangement of the film.", "r²SCAN": 244.0, "LAK": 241.0, "HSE06": 259.0}, {"member": "cell 6, site 133, In 11 (6 O)", "note": "Its form lies over another that a wider search found at its site.", "r²SCAN": 118.0, "LAK": 116.0, "HSE06": 127.0}, {"member": "cell 6, site 79, In 39 (6 O)", "note": "Its form leaves a lasting rearrangement of the film.", "r²SCAN": 221.0, "LAK": 220.0, "HSE06": 231.0}, {"member": "cell 7, site 116, In 51 (6 O)", "note": "Its form leaves a lasting rearrangement of the film. Its form relaxes to another structure in HSE06.", "r²SCAN": 131.0, "LAK": 129.0, "HSE06": 139.0}, {"member": "cell 7, site 121, In 41 (6 O)", "r²SCAN": 158.0, "LAK": 157.0, "HSE06": 169.0}, {"member": "cell 7, site 128, In 49 (5 O)", "note": "Its form leaves a lasting rearrangement of the film.", "LAK": 155.0, "HSE06": 163.0}, {"member": "cell 7, site 153, In 22 (5 O)", "note": "Its form relaxes to another structure in HSE06.", "r²SCAN": 190.0, "LAK": 189.0, "HSE06": 203.0}]}, {"quantity": "the size of ⁷¹Ga's C_Q at a metal with a share of the trapped electrons at charge −1 (with two electrons trapped on metals), in MHz", "methods_and_checks": ["Plane-wave PAW DFT in VASP 6.6.1, with the potentials In_d, Ga_d_GW, Zn, O and H, at 450 eV, in a periodic amorphous cell of about 72 metal atoms, made self-consistent at the one k-point (¼, ¼, ¼). Each run begins with a rough one in PBEsol, which in a charged cell gives a BRMIX warning, as it starts from neutral atoms. Every run is a single point at a structure that r²SCAN relaxed in our DFT code, in a cell that a learned potential had quenched. A defect's structure is a minimum from a search about one site. It needn't be the lowest there, nor its charge the stable one. The cell has one defect for about 100 O, and a uniform background cancels any charge. Its O are matched to the perfect film's by the least movement, which also names any vacant site, and a distance from the defect is from the nearest of that site and its H. r²SCAN and LAK are meta-GGAs, and HSE06 is a screened hybrid. A quadrupole coupling, as NMR sees it, is C_Q = eQV_zz/h, where V_zz is the largest principal value in size of the electric field gradient at the nucleus, with the atoms at rest and no spin. η is that tensor's asymmetry, from 0 to 1, and near 1 the sign of C_Q means little. Q is 2.85783 for ²H, −25.58 for ¹⁷O, 772 for ¹¹⁵In, 107 for ⁷¹Ga and 122 for ⁶⁷Zn, in mb (Pyykkö, Mol. Phys. 116, 1328, 2018), the last good to 8%. The cores are frozen, so their polarisation is left out. The atoms described are any H, any hydroxyl's O, the nearest metal to any H on metal and, where electrons are trapped, the nearby metal or pair of metals whose spheres gain most s electrons in r²SCAN. Beside an H, those must also match the metals that hold the electrons in our DFT code. If that leaves no O or no metal, the most changed one is added, which is that within 4 Å whose 1s level the defect moves most, up or down. In, Ga and Zn count as bonded to O within 2.65, 2.35 and 2.5 Å, and to H within 2.45, 2.2 and 2.25, and H to O within 1.3. Against PySCF's r²SCAN with all electrons in 11 small molecules, the gradients at In, Ga and Zn were on average 10 to 12% too small with the usual potentials, and 2 to 4% with semicore ones, which free the next s and p shells. With either they were about 4% too small at O, and 3% too large at H. In four cells of amorphous InGaZnO₄, semicore potentials raised In's by 10%, Ga's by 9% and Zn's by 4%. No value here is corrected for that. In five defects' cells with the usual potentials, a cutoff of 600 eV or four k-points moved an element's in r²SCAN by under 1% on average. No larger cell was tried, and no second code has repeated a film. Against seven measured couplings of Zn, Ga and O in crystalline oxides and hydroxides, r²SCAN's median miss was 20%, which misses our bar of 15%, LAK's 20% and HSE06's 18%. r²SCAN's were 20 to 26% too small at three Ga, 43% at the one Zn, and up to 17% too large at three O. With semicore potentials, which we tried afterwards, its median miss was 18%. We found none at In or H, or in a film."], "members": [{"member": "cell 2, site 75, Ga 63 (3 O)", "note": "Its form is shallow in r²SCAN, and may ionise in a larger cell. Its form is of a sort that in HSE06 is almost never as stable as charge +1, except in Ga-rich films with no In.", "r²SCAN": 18.3, "LAK": 17.3, "HSE06": 18.4}, {"member": "cell 4, site 130, Ga 64 (3 O)", "note": "Its form leaves a lasting rearrangement of the film. Its form lies over another that a wider search found at its site. Its form is of a sort that in HSE06 is almost never as stable as charge +1, except in Ga-rich films with no In.", "r²SCAN": 18.8, "LAK": 20.1, "HSE06": 19.6}, {"member": "cell 6, site 125, Ga 61 (3 O)", "note": "Its form leaves a lasting rearrangement of the film. Its form is of a sort that in HSE06 is almost never as stable as charge +1, except in Ga-rich films with no In.", "r²SCAN": 15.4, "LAK": 14.2, "HSE06": 15.8}], "agreement": {"margin": 0.2, "all methods": {"on_each_member's_sign": {"agree": 3, "disagree": 0}, "on_each_pair's_order": {"agree": 3, "disagree": 0}}, "LAK against r²SCAN": {"on_each_member's_sign": {"agree": 3, "disagree": 0}, "on_each_pair's_order": {"agree": 3, "disagree": 0}, "mean_difference": -0.3, "mean_absolute_difference_as_percent_of_the_mean_size": 6.7, "mean_absolute_difference_in_changes_between_members_as_percent_of_their_mean_size": 73.5}, "HSE06 against r²SCAN": {"on_each_member's_sign": {"agree": 3, "disagree": 0}, "on_each_pair's_order": {"agree": 3, "disagree": 0}, "mean_difference": 0.433, "mean_absolute_difference_as_percent_of_the_mean_size": 2.5, "mean_absolute_difference_in_changes_between_members_as_percent_of_their_mean_size": 20.6}}}, {"quantity": "the size of ⁶⁷Zn's C_Q at the nearest metal to an H on metal at charge −1, in MHz", "methods_and_checks": ["Plane-wave PAW DFT in VASP 6.6.1, with the potentials In_d, Ga_d_GW, Zn, O and H, at 450 eV, in a periodic amorphous cell of about 72 metal atoms, made self-consistent at the one k-point (¼, ¼, ¼). Each run begins with a rough one in PBEsol, which in a charged cell gives a BRMIX warning, as it starts from neutral atoms. Every run is a single point at a structure that r²SCAN relaxed in our DFT code, in a cell that a learned potential had quenched. A defect's structure is a minimum from a search about one site. It needn't be the lowest there, nor its charge the stable one. The cell has one defect for about 100 O, and a uniform background cancels any charge. Its O are matched to the perfect film's by the least movement, which also names any vacant site, and a distance from the defect is from the nearest of that site and its H. r²SCAN and LAK are meta-GGAs, and HSE06 is a screened hybrid. A quadrupole coupling, as NMR sees it, is C_Q = eQV_zz/h, where V_zz is the largest principal value in size of the electric field gradient at the nucleus, with the atoms at rest and no spin. η is that tensor's asymmetry, from 0 to 1, and near 1 the sign of C_Q means little. Q is 2.85783 for ²H, −25.58 for ¹⁷O, 772 for ¹¹⁵In, 107 for ⁷¹Ga and 122 for ⁶⁷Zn, in mb (Pyykkö, Mol. Phys. 116, 1328, 2018), the last good to 8%. The cores are frozen, so their polarisation is left out. The atoms described are any H, any hydroxyl's O, the nearest metal to any H on metal and, where electrons are trapped, the nearby metal or pair of metals whose spheres gain most s electrons in r²SCAN. Beside an H, those must also match the metals that hold the electrons in our DFT code. If that leaves no O or no metal, the most changed one is added, which is that within 4 Å whose 1s level the defect moves most, up or down. In, Ga and Zn count as bonded to O within 2.65, 2.35 and 2.5 Å, and to H within 2.45, 2.2 and 2.25, and H to O within 1.3. Against PySCF's r²SCAN with all electrons in 11 small molecules, the gradients at In, Ga and Zn were on average 10 to 12% too small with the usual potentials, and 2 to 4% with semicore ones, which free the next s and p shells. With either they were about 4% too small at O, and 3% too large at H. In four cells of amorphous InGaZnO₄, semicore potentials raised In's by 10%, Ga's by 9% and Zn's by 4%. No value here is corrected for that. In five defects' cells with the usual potentials, a cutoff of 600 eV or four k-points moved an element's in r²SCAN by under 1% on average. No larger cell was tried, and no second code has repeated a film. Against seven measured couplings of Zn, Ga and O in crystalline oxides and hydroxides, r²SCAN's median miss was 20%, which misses our bar of 15%, LAK's 20% and HSE06's 18%. r²SCAN's were 20 to 26% too small at three Ga, 43% at the one Zn, and up to 17% too large at three O. With semicore potentials, which we tried afterwards, its median miss was 18%. We found none at In or H, or in a film."], "members": [{"member": "cell 2, site 77, Zn 71 (5 O and 1 H)", "note": "Its form is of a sort that usually isn't the lowest at this charge.", "r²SCAN": 9.7, "LAK": 9.8, "HSE06": 9.4}, {"member": "cell 5, site 95, Zn 66 (5 O and 1 H)", "note": "Its form is of a sort that usually isn't the lowest at this charge.", "r²SCAN": 17.2, "LAK": 17.6, "HSE06": 17.2}, {"member": "cell 6, site 125, Zn 70 (5 O and 1 H)", "note": "Its form is of a sort that usually isn't the lowest at this charge. Its form relaxes to another structure in HSE06.", "r²SCAN": 8.7, "LAK": 9.3, "HSE06": 9.3}], "agreement": {"margin": 0.2, "all methods": {"on_each_member's_sign": {"agree": 3, "disagree": 0}, "on_each_pair's_order": {"agree": 2, "disagree": 0, "too_close_to_tell": 1}}, "LAK against r²SCAN": {"on_each_member's_sign": {"agree": 3, "disagree": 0}, "on_each_pair's_order": {"agree": 3, "disagree": 0}, "mean_difference": 0.367, "mean_absolute_difference_as_percent_of_the_mean_size": 3.1, "mean_absolute_difference_in_changes_between_members_as_percent_of_their_mean_size": 5.9}, "HSE06 against r²SCAN": {"on_each_member's_sign": {"agree": 3, "disagree": 0}, "on_each_pair's_order": {"agree": 2, "disagree": 0, "too_close_to_tell": 1}, "mean_difference": 0.1, "mean_absolute_difference_as_percent_of_the_mean_size": 2.5, "mean_absolute_difference_in_changes_between_members_as_percent_of_their_mean_size": 10.6}}}]}